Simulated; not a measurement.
{"material": "Cu in Rh at 400 K", "family": "solutes at the grain boundaries of liners, plugs and other chip metals", "design": {"metal": "Rh", "solute": "Cu", "kelvin": 400}, "subject": "A solute's segregation to high-angle grain boundaries of a metal", "method": "The DFT code: r²SCAN with PAW at 420 eV and Gaussian smearing of 0.2 eV, extrapolated to none, with spin where the host is Co, and a starting spin on solutes that may keep one. One solute lies in a crystal of 96 to 128 atoms, or at one of three high-angle boundaries in a periodic bicrystal of 80 to 112. The learned potential PET-OMat (or PET-MAD, for Ti, and for O and F in Co, Mo and W) picks up to four sites at each, and DFT relaxes them. The boundaries' widths, the harmonic vibrations and the thermal expansion come from such a potential. White and Coghlan's isotherm combines the sites. Each energy is corrected, from DFT's stress, for the strain that the cell would release if the grain could swell or the boundary widen. The boundary's stiffness is the potential's.", "check_against_measurements": {"summary": "No usable free energy of one solute was found measured in any of these metals, so the checks are on others. On fourteen pairs in Cu, Ni, Al, Pt and Nb, the change between two solutes was 0.28 eV off, against 0.46 for predicting no change, and on ten in Fe it was 0.55 against 0.35, mostly since P and S were 1.1 and 0.7 eV too strong, with nearly every large change in the right direction. The measured values were about 0.6 of ours, so the error grows with the strength. Four pairs in hcp metals were checked, which is too few for a verdict. Ca and Y in Mg (−0.37 and −0.25 eV) were near the −0.32 and −0.27 that we derived from single boundaries' profiles (Mouhib 2024, whose own value from the peak is about −0.16, and Robson 2016). Co and Cr in Zr were too strong by 1.2 and 0.5 eV, against tracer diffusion's −0.07 and 0 (Corvalán Moya 2007), and the cause is unchecked. In an as-grown Ru film, which needn't be at equilibrium, one impurity that segregates in our calculation wasn't enriched at the boundaries (Wang and co-workers). Nothing checks the deepest site or the added volume, and the clean boundaries' energies, which the reports print, failed a check against hot metals, by threefold in W and Mo.", "properties": {"free energy of segregation to the boundaries": {"bar": "unchecked", "least_change_taken_as_resolved": "0.7 eV"}}, "failed": {"a clean boundary's energy": "an error in a change of 0.60 in the logarithm, against a bar of 0.30 and 0.50 for predicting no change"}}, "limits": "Three ordered boundaries stand for a polycrystal's. The sites fill independently, so solutes neither attract nor repel one another, beyond their own images 5 to 10 Å away. Whether the solute would dissolve or precipitate isn't tested. A site is set aside if the boundary rebuilds around it and stays so without the solute. In the small cell one grain can slide about 1 Å towards a solute. Such sites are kept, and their number is rough. A solute with no preference comes out near −0.05 eV, since the sites that are counted can make several monolayers. The boundaries in Ti, hcp Co and Au include twins or other boundaries of low energy, since some that are more general rebuild in the potential. r²SCAN in the DFT code gives hcp Co a fault of −75 mJ/m², against a measured 27 (Korner 1983), and magnetises Pd, which is held nonmagnetic here. The causes are unchecked. A solute with spin starts from one state in each cell, and no lower one is sought. In test cells of non-magnetic metals, of which only Cu's had a grain boundary, other starts lowered none by more than 0.13 eV, except Co in Au (0.7 eV). At the twist boundaries of Ti and hcp Co, the k-mesh lacks some of the cell's symmetry along its long axis, which the DFT code may warn of. The effect wasn't measured.", "values": [{"property": "volume that one dissolved atom adds", "value": -1.515, "unit": "Å³"}, {"property": "free energy of segregation to the boundaries", "value": -0.212, "unit": "eV"}, {"property": "segregation energy at the deepest site that was calculated", "value": -0.272, "unit": "eV"}], "free_energy_of_segregation_eV_by_kelvin": {"400": -0.212, "500": -0.212, "600": -0.215, "700": -0.219, "800": -0.225, "900": -0.231}, "report": "Rh is fcc here, with a = 3.800 Å and a bulk modulus of 282 GPa.\nIn the grain, Cu (in place of one Rh, 12 neighbours at 2.68 Å and the next at 3.79) changes the volume by -1.52 Å³, or -11% of one Rh atom's. The learned potential PET-OMat relaxed that cell, and r²SCAN's forces on it were too small to ask for a further step.\nThe energy to move one Cu from the grain to each site, without vibrations, so that a negative one attracts it. The learned potential PET-OMat picked and first relaxed these sites, and r²SCAN in the DFT code relaxed them further wherever its forces asked for that. A site's number names a place in that clean boundary, and is the same for every solute in this metal. Its count can take in other sites that are nearly alike.\n  Σ5(210) tilt, clean 1.48 J/m² at 0 K:\n    -0.27 eV, counted as 12.4 sites/nm² (in place of one Rh, 0.1 Å from site 1, with like sites only 2.37 Å apart, 10 neighbours at 2.36–2.86 Å and the next at 3.62)\n    -0.17 eV, counted as 18.6 sites/nm² (in place of one Rh, 0.1 Å from site 5, with like sites only 2.66 Å apart, 12 neighbours at 2.57–2.74 Å and the next at 3.72)\n    -0.07 eV, counted as 6.2 sites/nm² (in place of one Rh, 0.0 Å from site 2, 12 neighbours at 2.76–2.85 Å and the next at 3.80)\n    +0.02 eV, counted as 6.2 sites/nm² (interstitial, 11 neighbours at 2.33–3.17 Å and the next at 3.70)\n  Σ9(221) tilt, clean 1.19 J/m² at 0 K:\n    -0.12 eV, counted as 9.2 sites/nm² (in place of one Rh, 0.1 Å from site 2, with like sites only 2.69 Å apart, 10 neighbours at 2.48–2.72 Å and the next at 3.35)\n    -0.08 eV, counted as 9.2 sites/nm² (in place of one Rh, 0.0 Å from site 1, with like sites only 2.69 Å apart, 10 neighbours at 2.47–2.69 Å and the next at 3.66)\n    -0.05 eV, counted as 9.2 sites/nm² (in place of one Rh, 0.0 Å from site 4, with like sites only 2.69 Å apart, 11 neighbours at 2.62–2.70 Å and the next at 3.73)\n  Σ5(100) twist, clean 1.22 J/m² at 0 K:\n    -0.21 eV, counted as 22.2 sites/nm² (in place of one Rh, 0.0 Å from site 1, with like sites only 2.46 Å apart, 10 neighbours at 2.45–2.74 Å and the next at 3.44)\n    -0.16 eV, counted as 5.5 sites/nm² (in place of one Rh, 0.0 Å from site 2, 12 neighbours at 2.73–2.80 Å and the next at 3.79)\n    -0.03 eV, counted as 24.9 sites/nm² (in place of one Rh, 0.0 Å from site 3, with like sites only 2.67 Å apart, 12 neighbours at 2.63–2.81 Å and the next at 3.75)\nTo the three boundaries together, at 400 K and a quarter of a monolayer, the free energy of segregation is -0.21 eV. It would be -0.23 without the vibrations and thermal expansion, which are the learned potential's, on the structures that it relaxed.", "cells": [{"cell": "clean grain", "k_mesh": [6, 6, 6], "energy_eV": -692849.3279165209, "stress_GPa": [[-0.2297, 0.0, -0.0], [0.0, -0.2297, 0.0], [-0.0, 0.0, -0.2297]], "total_site_moment_bohr_magnetons": 0.0, "start_made_by": "the ideal lattice", "start_angstrom": {"symbols": ["Rh", "Rh", "Rh", "Rh", "Rh", "Rh", "Rh", "Rh", "Rh", "Rh", "Rh", "Rh", "Rh", "Rh", "Rh", "Rh", "Rh", "Rh", "Rh", "Rh", "Rh", "Rh", "Rh", "Rh", "Rh", "Rh", "Rh", "Rh", "Rh", "Rh", "Rh", "Rh", "Rh", "Rh", "Rh", "Rh", "Rh", "Rh", "Rh", "Rh", "Rh", "Rh", "Rh", "Rh", "Rh", "Rh", "Rh", "Rh", "Rh", "Rh", "Rh", "Rh", "Rh", "Rh", "Rh", "Rh", "Rh", "Rh", "Rh", "Rh", "Rh", "Rh", "Rh", "Rh", "Rh", "Rh", "Rh", "Rh", "Rh", "Rh", "Rh", "Rh", "Rh", "Rh", "Rh", "Rh", "Rh", "Rh", "Rh", "Rh", "Rh", "Rh", "Rh", "Rh", "Rh", "Rh", "Rh", "Rh", "Rh", "Rh", "Rh", "Rh", "Rh", "Rh", "Rh", "Rh", "Rh", "Rh", "Rh", "Rh", "Rh", "Rh", "Rh", "Rh", "Rh", "Rh", "Rh", "Rh"], "cell": [[11.3991, 0.0, 0.0], [0.0, 11.3991, 0.0], [0.0, 0.0, 11.3991]], "positions": [[0.0, 0.0, 0.0], [0.0, 1.89985, 1.89985], [1.89985, 0.0, 1.89985], [1.89985, 1.89985, 0.0], [0.0, 0.0, 3.7997], [0.0, 1.89985, 5.69955], [1.89985, 0.0, 5.69955], [1.89985, 1.89985, 3.7997], [0.0, 0.0, 7.5994], [0.0, 1.89985, 9.49925], [1.89985, 0.0, 9.49925], [1.89985, 1.89985, 7.5994], [0.0, 3.7997, 0.0], [0.0, 5.69955, 1.89985], [1.89985, 3.7997, 1.89985], [1.89985, 5.69955, 0.0], [0.0, 3.7997, 3.7997], [0.0, 5.69955, 5.69955], [1.89985, 3.7997, 5.69955], [1.89985, 5.69955, 3.7997], [0.0, 3.7997, 7.5994], [0.0, 5.69955, 9.49925], [1.89985, 3.7997, 9.49925], [1.89985, 5.69955, 7.5994], [0.0, 7.5994, 0.0], [0.0, 9.49925, 1.89985], [1.89985, 7.5994, 1.89985], [1.89985, 9.49925, 0.0], [0.0, 7.5994, 3.7997], [0.0, 9.49925, 5.69955], [1.89985, 7.5994, 5.69955], [1.89985, 9.49925, 3.7997], [0.0, 7.5994, 7.5994], [0.0, 9.49925, 9.49925], [1.89985, 7.5994, 9.49925], [1.89985, 9.49925, 7.5994], [3.7997, 0.0, 0.0], [3.7997, 1.89985, 1.89985], [5.69955, 0.0, 1.89985], [5.69955, 1.89985, 0.0], [3.7997, 0.0, 3.7997], [3.7997, 1.89985, 5.69955], [5.69955, 0.0, 5.69955], [5.69955, 1.89985, 3.7997], [3.7997, 0.0, 7.5994], [3.7997, 1.89985, 9.49925], [5.69955, 0.0, 9.49925], [5.69955, 1.89985, 7.5994], [3.7997, 3.7997, 0.0], [3.7997, 5.69955, 1.89985], [5.69955, 3.7997, 1.89985], [5.69955, 5.69955, 0.0], [3.7997, 3.7997, 3.7997], [3.7997, 5.69955, 5.69955], [5.69955, 3.7997, 5.69955], [5.69955, 5.69955, 3.7997], [3.7997, 3.7997, 7.5994], [3.7997, 5.69955, 9.49925], [5.69955, 3.7997, 9.49925], [5.69955, 5.69955, 7.5994], [3.7997, 7.5994, 0.0], [3.7997, 9.49925, 1.89985], [5.69955, 7.5994, 1.89985], [5.69955, 9.49925, 0.0], [3.7997, 7.5994, 3.7997], [3.7997, 9.49925, 5.69955], [5.69955, 7.5994, 5.69955], [5.69955, 9.49925, 3.7997], [3.7997, 7.5994, 7.5994], [3.7997, 9.49925, 9.49925], [5.69955, 7.5994, 9.49925], [5.69955, 9.49925, 7.5994], [7.5994, 0.0, 0.0], [7.5994, 1.89985, 1.89985], [9.49925, 0.0, 1.89985], [9.49925, 1.89985, 0.0], [7.5994, 0.0, 3.7997], [7.5994, 1.89985, 5.69955], [9.49925, 0.0, 5.69955], [9.49925, 1.89985, 3.7997], [7.5994, 0.0, 7.5994], [7.5994, 1.89985, 9.49925], [9.49925, 0.0, 9.49925], [9.49925, 1.89985, 7.5994], [7.5994, 3.7997, 0.0], [7.5994, 5.69955, 1.89985], [9.49925, 3.7997, 1.89985], [9.49925, 5.69955, 0.0], [7.5994, 3.7997, 3.7997], [7.5994, 5.69955, 5.69955], [9.49925, 3.7997, 5.69955], [9.49925, 5.69955, 3.7997], [7.5994, 3.7997, 7.5994], [7.5994, 5.69955, 9.49925], [9.49925, 3.7997, 9.49925], [9.49925, 5.69955, 7.5994], [7.5994, 7.5994, 0.0], [7.5994, 9.49925, 1.89985], [9.49925, 7.5994, 1.89985], [9.49925, 9.49925, 0.0], [7.5994, 7.5994, 3.7997], [7.5994, 9.49925, 5.69955], [9.49925, 7.5994, 5.69955], [9.49925, 9.49925, 3.7997], [7.5994, 7.5994, 7.5994], [7.5994, 9.49925, 9.49925], [9.49925, 7.5994, 9.49925], [9.49925, 9.49925, 7.5994]]}, "relaxed_by_dft_angstrom": {"symbols": ["Rh", "Rh", "Rh", "Rh", "Rh", "Rh", "Rh", "Rh", "Rh", "Rh", "Rh", "Rh", "Rh", "Rh", "Rh", "Rh", "Rh", "Rh", "Rh", "Rh", "Rh", "Rh", "Rh", "Rh", "Rh", "Rh", "Rh", "Rh", "Rh", "Rh", "Rh", "Rh", "Rh", "Rh", "Rh", "Rh", "Rh", "Rh", "Rh", "Rh", "Rh", "Rh", "Rh", "Rh", "Rh", "Rh", "Rh", "Rh", "Rh", "Rh", "Rh", "Rh", "Rh", "Rh", "Rh", "Rh", "Rh", "Rh", "Rh", "Rh", "Rh", "Rh", "Rh", "Rh", "Rh", "Rh", "Rh", "Rh", "Rh", "Rh", "Rh", "Rh", "Rh", "Rh", "Rh", "Rh", "Rh", "Rh", "Rh", "Rh", "Rh", "Rh", "Rh", "Rh", "Rh", "Rh", "Rh", "Rh", "Rh", "Rh", "Rh", "Rh", "Rh", "Rh", "Rh", "Rh", "Rh", "Rh", "Rh", "Rh", "Rh", "Rh", "Rh", "Rh", "Rh", "Rh", "Rh", "Rh"], "cell": [[11.3991, 0.0, 0.0], [0.0, 11.3991, 0.0], [0.0, 0.0, 11.3991]], "positions": [[-0.0, -0.0, -0.0], [-0.0, 1.89985, 1.89985], [1.89985, -0.0, 1.89985], [1.89985, 1.89985, -0.0], [-0.0, -0.0, 3.7997], [-0.0, 1.89985, 5.69955], [1.89985, -0.0, 5.69955], [1.89985, 1.89985, 3.7997], [-0.0, -0.0, 7.5994], [-0.0, 1.89985, 9.49925], [1.89985, -0.0, 9.49925], [1.89985, 1.89985, 7.5994], [-0.0, 3.7997, -0.0], [-0.0, 5.69955, 1.89985], [1.89985, 3.7997, 1.89985], [1.89985, 5.69955, -0.0], [-0.0, 3.7997, 3.7997], [-0.0, 5.69955, 5.69955], [1.89985, 3.7997, 5.69955], [1.89985, 5.69955, 3.7997], [-0.0, 3.7997, 7.5994], [-0.0, 5.69955, 9.49925], [1.89985, 3.7997, 9.49925], [1.89985, 5.69955, 7.5994], [-0.0, 7.5994, -0.0], [-0.0, 9.49925, 1.89985], [1.89985, 7.5994, 1.89985], [1.89985, 9.49925, -0.0], [-0.0, 7.5994, 3.7997], [-0.0, 9.49925, 5.69955], [1.89985, 7.5994, 5.69955], [1.89985, 9.49925, 3.7997], [-0.0, 7.5994, 7.5994], [-0.0, 9.49925, 9.49925], [1.89985, 7.5994, 9.49925], [1.89985, 9.49925, 7.5994], [3.7997, -0.0, -0.0], [3.7997, 1.89985, 1.89985], [5.69955, -0.0, 1.89985], [5.69955, 1.89985, -0.0], [3.7997, -0.0, 3.7997], [3.7997, 1.89985, 5.69955], [5.69955, -0.0, 5.69955], [5.69955, 1.89985, 3.7997], [3.7997, -0.0, 7.5994], [3.7997, 1.89985, 9.49925], [5.69955, -0.0, 9.49925], [5.69955, 1.89985, 7.5994], [3.7997, 3.7997, -0.0], [3.7997, 5.69955, 1.89985], [5.69955, 3.7997, 1.89985], [5.69955, 5.69955, -0.0], [3.7997, 3.7997, 3.7997], [3.7997, 5.69955, 5.69955], [5.69955, 3.7997, 5.69955], [5.69955, 5.69955, 3.7997], [3.7997, 3.7997, 7.5994], [3.7997, 5.69955, 9.49925], [5.69955, 3.7997, 9.49925], [5.69955, 5.69955, 7.5994], [3.7997, 7.5994, -0.0], [3.7997, 9.49925, 1.89985], [5.69955, 7.5994, 1.89985], [5.69955, 9.49925, -0.0], [3.7997, 7.5994, 3.7997], [3.7997, 9.49925, 5.69955], [5.69955, 7.5994, 5.69955], [5.69955, 9.49925, 3.7997], [3.7997, 7.5994, 7.5994], [3.7997, 9.49925, 9.49925], [5.69955, 7.5994, 9.49925], [5.69955, 9.49925, 7.5994], [7.5994, -0.0, -0.0], [7.5994, 1.89985, 1.89985], [9.49925, -0.0, 1.89985], [9.49925, 1.89985, -0.0], [7.5994, -0.0, 3.7997], [7.5994, 1.89985, 5.69955], [9.49925, -0.0, 5.69955], [9.49925, 1.89985, 3.7997], [7.5994, -0.0, 7.5994], [7.5994, 1.89985, 9.49925], [9.49925, -0.0, 9.49925], [9.49925, 1.89985, 7.5994], [7.5994, 3.7997, -0.0], [7.5994, 5.69955, 1.89985], [9.49925, 3.7997, 1.89985], [9.49925, 5.69955, -0.0], [7.5994, 3.7997, 3.7997], [7.5994, 5.69955, 5.69955], [9.49925, 3.7997, 5.69955], [9.49925, 5.69955, 3.7997], [7.5994, 3.7997, 7.5994], [7.5994, 5.69955, 9.49925], [9.49925, 3.7997, 9.49925], [9.49925, 5.69955, 7.5994], [7.5994, 7.5994, -0.0], [7.5994, 9.49925, 1.89985], [9.49925, 7.5994, 1.89985], [9.49925, 9.49925, -0.0], [7.5994, 7.5994, 3.7997], [7.5994, 9.49925, 5.69955], [9.49925, 7.5994, 5.69955], [9.49925, 9.49925, 3.7997], [7.5994, 7.5994, 7.5994], [7.5994, 9.49925, 9.49925], [9.49925, 7.5994, 9.49925], [9.49925, 9.49925, 7.5994]]}}, {"cell": "grain with one Cu", "site": "in place of one Rh, 12 neighbours at 2.68 Å and the next at 3.79", "energy_from_the_grain_eV": 0.0, "k_mesh": [6, 6, 6], "energy_eV": -693064.9742491441, "stress_GPa": [[0.0589, 0.0, -0.0], [0.0, 0.0589, -0.0], [-0.0, -0.0, 0.0589]], "total_site_moment_bohr_magnetons": 0.0, "start_made_by": "relaxation in the learned potential PET-OMat", "start_angstrom": {"symbols": ["Cu", "Rh", "Rh", "Rh", "Rh", "Rh", "Rh", "Rh", "Rh", "Rh", "Rh", "Rh", "Rh", "Rh", "Rh", "Rh", "Rh", "Rh", "Rh", "Rh", "Rh", "Rh", "Rh", "Rh", "Rh", "Rh", "Rh", "Rh", "Rh", "Rh", "Rh", "Rh", "Rh", "Rh", "Rh", "Rh", "Rh", "Rh", "Rh", "Rh", "Rh", "Rh", "Rh", "Rh", "Rh", "Rh", "Rh", "Rh", "Rh", "Rh", "Rh", "Rh", "Rh", "Rh", "Rh", "Rh", "Rh", "Rh", "Rh", "Rh", "Rh", "Rh", "Rh", "Rh", "Rh", "Rh", "Rh", "Rh", "Rh", "Rh", "Rh", "Rh", "Rh", "Rh", "Rh", "Rh", "Rh", "Rh", "Rh", "Rh", "Rh", "Rh", "Rh", "Rh", "Rh", "Rh", "Rh", "Rh", "Rh", "Rh", "Rh", "Rh", "Rh", "Rh", "Rh", "Rh", "Rh", "Rh", "Rh", "Rh", "Rh", "Rh", "Rh", "Rh", "Rh", "Rh", "Rh", "Rh"], "cell": [[11.3991, 0.0, 0.0], [0.0, 11.3991, 0.0], [0.0, 0.0, 11.3991]], "positions": [[0.001142, 0.002503, 0.005775], [0.001142, 1.900155, 1.903427], [1.898793, 0.002503, 1.903427], [1.898793, 1.900155, 0.005775], [0.001142, 0.002503, 3.795351], [0.001142, 1.901569, 5.705325], [1.900208, 0.002503, 5.705325], [1.900885, 1.902247, 3.803936], [0.001142, 0.002503, 7.615299], [0.001142, 1.900155, 9.507223], [1.898793, 0.002503, 9.507223], [1.900885, 1.902247, 7.606714], [0.001142, 3.792079, 0.005775], [0.001142, 5.702053, 1.904841], [1.900885, 3.800664, 1.905519], [1.900208, 5.702053, 0.005775], [0.001142, 3.799463, 3.802735], [0.001142, 5.702053, 5.705325], [1.90173, 3.803058, 5.705325], [1.90173, 5.702053, 3.806329], [0.001142, 3.799463, 7.607915], [0.001142, 5.702053, 9.505809], [1.900885, 3.800664, 9.505132], [1.90173, 5.702053, 7.604321], [0.001142, 7.612027, 0.005775], [0.001142, 9.503952, 1.903427], [1.900885, 7.603442, 1.905519], [1.898793, 9.503952, 0.005775], [0.001142, 7.604643, 3.802735], [0.001142, 9.502537, 5.705325], [1.90173, 7.601049, 5.705325], [1.900885, 9.50186, 3.803936], [0.001142, 7.604643, 7.607915], [0.001142, 9.503952, 9.507223], [1.900885, 7.603442, 9.505132], [1.900885, 9.50186, 7.606714], [3.790718, 0.002503, 0.005775], [3.799303, 1.902247, 1.905519], [5.700692, 0.002503, 1.904841], [5.700692, 1.901569, 0.005775], [3.798102, 0.002503, 3.802735], [3.801696, 1.903092, 5.705325], [5.700692, 0.002503, 5.705325], [5.700692, 1.903092, 3.806329], [3.798102, 0.002503, 7.607915], [3.799303, 1.902247, 9.505132], [5.700692, 0.002503, 9.505809], [5.700692, 1.903092, 7.604321], [3.798102, 3.799463, 0.005775], [3.801696, 5.702053, 1.906364], [5.700692, 3.803058, 1.906364], [5.700692, 5.702053, 0.005775], [3.800129, 3.80149, 3.804762], [3.8017, 5.702053, 5.705325], [5.700692, 3.803062, 5.705325], [5.700692, 5.702053, 3.806334], [3.800129, 3.80149, 7.605888], [3.801696, 5.702053, 9.504286], [5.700692, 3.803058, 9.504286], [5.700692, 5.702053, 7.604316], [3.798102, 7.604643, 0.005775], [3.799303, 9.50186, 1.905519], [5.700692, 7.601049, 1.906364], [5.700692, 9.502537, 0.005775], [3.800129, 7.602616, 3.804762], [3.801696, 9.501015, 5.705325], [5.700692, 7.601044, 5.705325], [5.700692, 9.501015, 3.806329], [3.800129, 7.602616, 7.605888], [3.799303, 9.50186, 9.505132], [5.700692, 7.601049, 9.504286], [5.700692, 9.501015, 7.604321], [7.610666, 0.002503, 0.005775], [7.602081, 1.902247, 1.905519], [9.50259, 0.002503, 1.903427], [9.50259, 1.900155, 0.005775], [7.603282, 0.002503, 3.802735], [7.599687, 1.903092, 5.705325], [9.501175, 0.002503, 5.705325], [9.500498, 1.902247, 3.803936], [7.603282, 0.002503, 7.607915], [7.602081, 1.902247, 9.505132], [9.50259, 0.002503, 9.507223], [9.500498, 1.902247, 7.606714], [7.603282, 3.799463, 0.005775], [7.599687, 5.702053, 1.906364], [9.500498, 3.800664, 1.905519], [9.501175, 5.702053, 0.005775], [7.601255, 3.80149, 3.804762], [7.599683, 5.702053, 5.705325], [9.499653, 3.803058, 5.705325], [9.499653, 5.702053, 3.806329], [7.601255, 3.80149, 7.605888], [7.599687, 5.702053, 9.504286], [9.500498, 3.800664, 9.505132], [9.499653, 5.702053, 7.604321], [7.603282, 7.604643, 0.005775], [7.602081, 9.50186, 1.905519], [9.500498, 7.603442, 1.905519], [9.50259, 9.503952, 0.005775], [7.601255, 7.602616, 3.804762], [7.599687, 9.501015, 5.705325], [9.499653, 7.601049, 5.705325], [9.500498, 9.50186, 3.803936], [7.601255, 7.602616, 7.605888], [7.602081, 9.50186, 9.505132], [9.500498, 7.603442, 9.505132], [9.500498, 9.50186, 7.606714]]}, "relaxed_by_dft_angstrom": {"symbols": ["Cu", "Rh", "Rh", "Rh", "Rh", "Rh", "Rh", "Rh", "Rh", "Rh", "Rh", "Rh", "Rh", "Rh", "Rh", "Rh", "Rh", "Rh", "Rh", "Rh", "Rh", "Rh", "Rh", "Rh", "Rh", "Rh", "Rh", "Rh", "Rh", "Rh", "Rh", "Rh", "Rh", "Rh", "Rh", "Rh", "Rh", "Rh", "Rh", "Rh", "Rh", "Rh", "Rh", "Rh", "Rh", "Rh", "Rh", "Rh", "Rh", "Rh", "Rh", "Rh", "Rh", "Rh", "Rh", "Rh", "Rh", "Rh", "Rh", "Rh", "Rh", "Rh", "Rh", "Rh", "Rh", "Rh", "Rh", "Rh", "Rh", "Rh", "Rh", "Rh", "Rh", "Rh", "Rh", "Rh", "Rh", "Rh", "Rh", "Rh", "Rh", "Rh", "Rh", "Rh", "Rh", "Rh", "Rh", "Rh", "Rh", "Rh", "Rh", "Rh", "Rh", "Rh", "Rh", "Rh", "Rh", "Rh", "Rh", "Rh", "Rh", "Rh", "Rh", "Rh", "Rh", "Rh", "Rh", "Rh"], "cell": [[11.3991, 0.0, 0.0], [0.0, 11.3991, 0.0], [0.0, 0.0, 11.3991]], "positions": [[0.001142, 0.002503, 0.005775], [0.001142, 1.900155, 1.903427], [1.898793, 0.002503, 1.903427], [1.898793, 1.900155, 0.005775], [0.001142, 0.002503, 3.795351], [0.001142, 1.901569, 5.705325], [1.900208, 0.002503, 5.705325], [1.900885, 1.902247, 3.803936], [0.001142, 0.002503, 7.615299], [0.001142, 1.900155, 9.507223], [1.898793, 0.002503, 9.507223], [1.900885, 1.902247, 7.606714], [0.001142, 3.792079, 0.005775], [0.001142, 5.702053, 1.904841], [1.900885, 3.800664, 1.905519], [1.900208, 5.702053, 0.005775], [0.001142, 3.799463, 3.802735], [0.001142, 5.702053, 5.705325], [1.90173, 3.803058, 5.705325], [1.90173, 5.702053, 3.806329], [0.001142, 3.799463, 7.607915], [0.001142, 5.702053, 9.505809], [1.900885, 3.800664, 9.505132], [1.90173, 5.702053, 7.604321], [0.001142, 7.612027, 0.005775], [0.001142, 9.503952, 1.903427], [1.900885, 7.603442, 1.905519], [1.898793, 9.503952, 0.005775], [0.001142, 7.604643, 3.802735], [0.001142, 9.502537, 5.705325], [1.90173, 7.601049, 5.705325], [1.900885, 9.50186, 3.803936], [0.001142, 7.604643, 7.607915], [0.001142, 9.503952, 9.507223], [1.900885, 7.603442, 9.505132], [1.900885, 9.50186, 7.606714], [3.790718, 0.002503, 0.005775], [3.799303, 1.902247, 1.905519], [5.700692, 0.002503, 1.904841], [5.700692, 1.901569, 0.005775], [3.798102, 0.002503, 3.802735], [3.801696, 1.903092, 5.705325], [5.700692, 0.002503, 5.705325], [5.700692, 1.903092, 3.806329], [3.798102, 0.002503, 7.607915], [3.799303, 1.902247, 9.505132], [5.700692, 0.002503, 9.505809], [5.700692, 1.903092, 7.604321], [3.798102, 3.799463, 0.005775], [3.801696, 5.702053, 1.906364], [5.700692, 3.803058, 1.906364], [5.700692, 5.702053, 0.005775], [3.800129, 3.80149, 3.804762], [3.801701, 5.702053, 5.705325], [5.700692, 3.803062, 5.705325], [5.700692, 5.702053, 3.806334], [3.800129, 3.80149, 7.605888], [3.801696, 5.702053, 9.504286], [5.700692, 3.803058, 9.504286], [5.700692, 5.702053, 7.604316], [3.798102, 7.604643, 0.005775], [3.799303, 9.50186, 1.905519], [5.700692, 7.601049, 1.906364], [5.700692, 9.502537, 0.005775], [3.800129, 7.602616, 3.804762], [3.801696, 9.501015, 5.705325], [5.700692, 7.601044, 5.705325], [5.700692, 9.501015, 3.806329], [3.800129, 7.602616, 7.605888], [3.799303, 9.50186, 9.505132], [5.700692, 7.601049, 9.504286], [5.700692, 9.501015, 7.604321], [7.610666, 0.002503, 0.005775], [7.602081, 1.902247, 1.905519], [9.50259, 0.002503, 1.903427], [9.50259, 1.900155, 0.005775], [7.603282, 0.002503, 3.802735], [7.599687, 1.903092, 5.705325], [9.501176, 0.002503, 5.705325], [9.500498, 1.902247, 3.803936], [7.603282, 0.002503, 7.607915], [7.602081, 1.902247, 9.505132], [9.50259, 0.002503, 9.507223], [9.500498, 1.902247, 7.606714], [7.603282, 3.799463, 0.005775], [7.599687, 5.702053, 1.906364], [9.500498, 3.800664, 1.905519], [9.501176, 5.702053, 0.005775], [7.601255, 3.80149, 3.804762], [7.599683, 5.702053, 5.705325], [9.499653, 3.803058, 5.705325], [9.499653, 5.702053, 3.806329], [7.601255, 3.80149, 7.605888], [7.599687, 5.702053, 9.504286], [9.500498, 3.800664, 9.505132], [9.499653, 5.702053, 7.604321], [7.603282, 7.604643, 0.005775], [7.602081, 9.50186, 1.905519], [9.500498, 7.603442, 1.905519], [9.50259, 9.503952, 0.005775], [7.601255, 7.602616, 3.804762], [7.599687, 9.501015, 5.705325], [9.499653, 7.601049, 5.705325], [9.500498, 9.50186, 3.803936], [7.601255, 7.602616, 7.605888], [7.602081, 9.50186, 9.505132], [9.500498, 7.603442, 9.505132], [9.500498, 9.50186, 7.606714]]}}, {"cell": "clean Σ5(210) tilt boundary", "k_mesh": [4, 4, 2], "energy_eV": -564531.9694971903, "stress_GPa": [[2.7026, -0.0021, 0.0071], [-0.0021, 3.1722, 0.1587], [0.0071, 0.1587, -0.5658]], "total_site_moment_bohr_magnetons": 0.0, "start_made_by": "relaxation in the learned potential PET-OMat", "start_angstrom": {"symbols": ["Rh", "Rh", "Rh", "Rh", "Rh", "Rh", "Rh", "Rh", "Rh", "Rh", "Rh", "Rh", "Rh", "Rh", "Rh", "Rh", "Rh", "Rh", "Rh", "Rh", "Rh", "Rh", "Rh", "Rh", "Rh", "Rh", "Rh", "Rh", "Rh", "Rh", "Rh", "Rh", "Rh", "Rh", "Rh", "Rh", "Rh", "Rh", "Rh", "Rh", "Rh", "Rh", "Rh", "Rh", "Rh", "Rh", "Rh", "Rh", "Rh", "Rh", "Rh", "Rh", "Rh", "Rh", "Rh", "Rh", "Rh", "Rh", "Rh", "Rh", "Rh", "Rh", "Rh", "Rh", "Rh", "Rh", "Rh", "Rh", "Rh", "Rh", "Rh", "Rh", "Rh", "Rh", "Rh", "Rh", "Rh", "Rh", "Rh", "Rh", "Rh", "Rh", "Rh", "Rh", "Rh", "Rh", "Rh", "Rh"], "cell": [[7.5994, 0.0, 0.0], [0.0, 8.496387, -0.0], [1.89985, 0.849639, 19.427952]], "positions": [[7.596911, 0.836506, 15.005157], [1.896369, 2.531126, 16.192965], [7.596736, 4.255372, 16.850908], [7.596202, 1.684321, 17.705224], [1.896916, 3.423591, 18.623136], [9.496201, 0.852896, 19.439225], [1.896686, 1.680757, 0.827361], [3.796801, 3.420027, 1.745274], [3.796267, 0.848975, 2.59959], [1.897233, 2.573221, 3.257532], [1.896242, 8.516035, 4.44534], [1.897138, 2.530826, 13.818688], [3.796963, 4.25387, 13.189652], [7.596602, 1.695828, 12.287103], [1.897002, 3.428411, 11.379844], [1.896753, 0.853775, 10.612865], [7.596351, 2.552174, 9.725249], [1.896849, 4.250572, 8.837632], [1.896601, 1.675936, 8.070653], [3.7964, 3.408519, 7.163394], [7.59604, 0.850477, 6.260846], [1.896464, 2.573521, 5.631809], [1.897361, 5.0847, 15.005157], [3.796219, 6.77932, 16.192965], [1.897186, 8.503566, 16.850908], [1.896652, 5.932514, 17.705224], [3.796766, 7.671784, 18.623136], [3.796651, 5.10109, 19.439225], [3.796536, 5.928951, 0.827361], [5.696651, 7.668221, 1.745274], [5.696117, 5.097169, 2.59959], [3.797083, 6.821415, 3.257532], [3.796092, 4.267841, 4.44534], [3.796988, 6.77902, 13.818688], [5.696813, 8.502064, 13.189652], [1.897052, 5.944022, 12.287103], [3.796852, 7.676605, 11.379844], [3.796603, 5.101969, 10.612865], [1.896801, 6.800368, 9.725249], [3.796699, 8.498766, 8.837632], [3.796451, 5.92413, 8.070653], [5.69625, 7.656713, 7.163394], [1.89649, 5.098671, 6.260846], [3.796314, 6.821715, 5.631809], [3.797211, 0.836506, 15.005157], [5.696069, 2.531126, 16.192965], [3.797036, 4.255372, 16.850908], [3.796502, 1.684321, 17.705224], [5.696616, 3.423591, 18.623136], [5.696501, 0.852896, 19.439225], [5.696386, 1.680757, 0.827361], [7.596501, 3.420027, 1.745274], [7.595967, 0.848975, 2.59959], [5.696933, 2.573221, 3.257532], [5.695942, 8.516035, 4.44534], [5.696838, 2.530826, 13.818688], [7.596663, 4.25387, 13.189652], [3.796902, 1.695828, 12.287103], [5.696702, 3.428411, 11.379844], [5.696453, 0.853775, 10.612865], [3.796651, 2.552174, 9.725249], [5.696549, 4.250572, 8.837632], [5.696301, 1.675936, 8.070653], [7.5961, 3.408519, 7.163394], [3.79634, 0.850477, 6.260846], [5.696164, 2.573521, 5.631809], [5.697061, 5.0847, 15.005157], [7.595919, 6.77932, 16.192965], [5.696886, 8.503566, 16.850908], [5.696352, 5.932514, 17.705224], [7.596466, 7.671784, 18.623136], [7.596351, 5.10109, 19.439225], [7.596236, 5.928951, 0.827361], [1.896951, 7.668221, 1.745274], [1.896417, 5.097169, 2.59959], [7.596783, 6.821415, 3.257532], [7.595792, 4.267841, 4.44534], [7.596688, 6.77902, 13.818688], [1.897113, 8.502064, 13.189652], [5.696752, 5.944022, 12.287103], [7.596552, 7.676605, 11.379844], [7.596303, 5.101969, 10.612865], [5.696501, 6.800368, 9.725249], [7.596399, 8.498766, 8.837632], [7.596151, 5.92413, 8.070653], [1.89655, 7.656713, 7.163394], [5.69619, 5.098671, 6.260846], [7.596014, 6.821715, 5.631809]]}, "relaxed_by_dft_angstrom": {"symbols": ["Rh", "Rh", "Rh", "Rh", "Rh", "Rh", "Rh", "Rh", "Rh", "Rh", "Rh", "Rh", "Rh", "Rh", "Rh", "Rh", "Rh", "Rh", "Rh", "Rh", "Rh", "Rh", "Rh", "Rh", "Rh", "Rh", "Rh", "Rh", "Rh", "Rh", "Rh", "Rh", "Rh", "Rh", "Rh", "Rh", "Rh", "Rh", "Rh", "Rh", "Rh", "Rh", "Rh", "Rh", "Rh", "Rh", "Rh", "Rh", "Rh", "Rh", "Rh", "Rh", "Rh", "Rh", "Rh", "Rh", "Rh", "Rh", "Rh", "Rh", "Rh", "Rh", "Rh", "Rh", "Rh", "Rh", "Rh", "Rh", "Rh", "Rh", "Rh", "Rh", "Rh", "Rh", "Rh", "Rh", "Rh", "Rh", "Rh", "Rh", "Rh", "Rh", "Rh", "Rh", "Rh", "Rh", "Rh", "Rh"], "cell": [[7.5994, 0.0, 0.0], [0.0, 8.496387, 0.0], [1.89985, 0.849639, 19.427952]], "positions": [[7.595962, 0.841296, 15.005958], [1.896758, 2.525566, 16.189626], [7.596158, 4.248913, 16.848943], [7.596286, 1.689015, 17.716174], [1.896842, 3.413995, 18.619415], [9.496201, 0.852897, 19.439225], [1.896761, 1.690352, 0.831082], [3.796716, 3.415333, 1.734323], [3.796845, 0.855435, 2.601555], [1.896845, 2.578782, 3.260871], [1.89719, 8.511245, 4.444539], [1.896626, 2.529513, 13.820144], [3.796508, 4.249525, 13.188499], [7.596105, 1.703137, 12.272318], [1.896562, 3.425291, 11.381947], [1.896592, 0.853884, 10.609467], [7.596351, 2.552174, 9.725249], [1.89701, 4.250464, 8.84103], [1.89704, 1.679057, 8.068551], [3.796898, 3.40121, 7.178179], [7.596494, 0.854823, 6.261998], [1.896976, 2.574835, 5.630353], [1.896412, 5.08949, 15.005958], [3.796608, 6.773759, 16.189626], [1.896608, 8.497106, 16.848943], [1.896736, 5.937208, 17.716174], [3.796692, 7.662189, 18.619415], [3.796651, 5.10109, 19.439225], [3.796611, 5.938546, 0.831082], [5.696566, 7.663527, 1.734323], [5.696695, 5.103628, 2.601555], [3.796695, 6.826975, 3.260871], [3.79704, 4.263051, 4.444539], [3.796476, 6.777706, 13.820144], [5.696358, 8.497718, 13.188499], [1.896555, 5.951331, 12.272318], [3.796412, 7.673484, 11.381947], [3.796442, 5.102077, 10.609467], [1.896801, 6.800367, 9.725249], [3.79686, 8.498657, 8.84103], [3.79689, 5.92725, 8.068551], [5.696748, 7.649404, 7.178179], [1.896944, 5.103017, 6.261998], [3.796826, 6.823028, 5.630353], [3.796262, 0.841296, 15.005958], [5.696458, 2.525566, 16.189626], [3.796458, 4.248913, 16.848943], [3.796586, 1.689015, 17.716174], [5.696542, 3.413995, 18.619415], [5.696501, 0.852897, 19.439225], [5.696461, 1.690352, 0.831082], [7.596416, 3.415333, 1.734323], [7.596545, 0.855435, 2.601555], [5.696545, 2.578782, 3.260871], [5.69689, 8.511245, 4.444539], [5.696326, 2.529513, 13.820144], [7.596208, 4.249525, 13.188499], [3.796405, 1.703137, 12.272318], [5.696262, 3.425291, 11.381947], [5.696292, 0.853884, 10.609467], [3.796651, 2.552174, 9.725249], [5.69671, 4.250464, 8.84103], [5.69674, 1.679057, 8.068551], [7.596598, 3.40121, 7.178179], [3.796794, 0.854823, 6.261998], [5.696676, 2.574835, 5.630353], [5.696112, 5.08949, 15.005958], [7.596308, 6.773759, 16.189626], [5.696308, 8.497106, 16.848943], [5.696436, 5.937208, 17.716174], [7.596392, 7.662189, 18.619415], [7.596351, 5.10109, 19.439225], [7.596311, 5.938546, 0.831082], [1.896866, 7.663527, 1.734323], [1.896995, 5.103628, 2.601555], [7.596395, 6.826975, 3.260871], [7.59674, 4.263051, 4.444539], [7.596176, 6.777706, 13.820144], [1.896658, 8.497718, 13.188499], [5.696255, 5.951331, 12.272318], [7.596112, 7.673484, 11.381947], [7.596142, 5.102077, 10.609467], [5.696501, 6.800367, 9.725249], [7.59656, 8.498657, 8.84103], [7.59659, 5.92725, 8.068551], [1.897048, 7.649404, 7.178179], [5.696644, 5.103017, 6.261998], [7.596526, 6.823028, 5.630353]]}}, {"cell": "Σ5(210) tilt boundary with one Cu", "site": "in place of one Rh, 0.1 Å from site 1, with like sites only 2.37 Å apart, 10 neighbours at 2.36–2.86 Å and the next at 3.62", "energy_from_the_grain_eV": -0.272, "k_mesh": [4, 4, 2], "energy_eV": -564747.881579921, "stress_GPa": [[2.9877, -0.0017, 0.0024], [-0.0017, 3.4843, 0.099], [0.0024, 0.099, 0.293]], "total_site_moment_bohr_magnetons": 0.0, "start_made_by": "relaxation in the learned potential PET-OMat", "start_angstrom": {"symbols": ["Rh", "Rh", "Rh", "Rh", "Rh", "Rh", "Rh", "Rh", "Rh", "Rh", "Rh", "Rh", "Rh", "Rh", "Rh", "Rh", "Rh", "Rh", "Rh", "Rh", "Rh", "Rh", "Rh", "Rh", "Rh", "Rh", "Rh", "Rh", "Rh", "Rh", "Rh", "Rh", "Rh", "Rh", "Rh", "Rh", "Rh", "Rh", "Rh", "Rh", "Rh", "Rh", "Rh", "Rh", "Rh", "Rh", "Rh", "Rh", "Rh", "Rh", "Rh", "Rh", "Rh", "Rh", "Rh", "Rh", "Rh", "Rh", "Rh", "Rh", "Rh", "Rh", "Rh", "Rh", "Rh", "Rh", "Rh", "Rh", "Rh", "Rh", "Rh", "Rh", "Rh", "Rh", "Rh", "Cu", "Rh", "Rh", "Rh", "Rh", "Rh", "Rh", "Rh", "Rh", "Rh", "Rh", "Rh", "Rh"], "cell": [[7.5994, 0.0, 0.0], [0.0, 8.496387, 0.0], [1.89985, 0.849639, 19.427952]], "positions": [[7.59681, 0.84403, 15.017932], [1.898616, 2.527758, 16.201052], [7.598058, 4.25268, 16.861455], [7.592707, 1.689586, 17.736524], [1.898624, 3.414034, 18.635526], [9.497949, 0.850519, 19.472105], [1.901854, 1.695817, 0.848538], [3.798714, 3.410482, 1.744336], [3.798505, 0.852095, 2.622588], [1.898704, 2.575796, 3.271365], [1.891641, 8.510018, 4.461975], [1.894624, 2.533065, 13.827278], [3.793849, 4.254379, 13.194629], [7.595096, 1.707804, 12.276341], [1.893938, 3.430725, 11.385711], [1.895434, 0.858752, 10.611823], [7.594538, 2.556367, 9.727006], [1.895497, 4.255932, 8.84012], [1.896427, 1.681819, 8.070339], [3.795783, 3.403714, 7.181659], [7.595242, 0.849032, 6.250254], [1.893345, 2.577051, 5.63498], [1.896006, 5.094526, 15.025392], [3.796612, 6.778223, 16.197912], [1.898559, 8.503743, 16.86872], [1.898664, 5.940837, 17.733295], [3.794551, 7.663824, 18.637236], [3.797893, 5.106793, 19.451787], [3.798152, 5.939293, 0.841998], [5.695424, 7.669554, 1.757627], [5.680775, 5.097612, 2.605948], [3.798643, 6.828482, 3.261673], [3.796499, 4.264155, 4.467918], [3.795413, 6.782157, 13.824976], [5.694883, 8.50277, 13.193193], [1.89431, 5.955951, 12.275711], [3.794916, 7.677518, 11.382731], [3.794582, 5.107087, 10.61305], [1.895784, 6.805857, 9.723911], [3.795404, 8.4987, 8.836934], [3.795213, 5.930017, 8.06843], [5.700176, 7.652935, 7.164015], [1.889178, 5.105406, 6.251871], [3.794916, 6.816935, 5.6299], [3.794369, 0.843956, 15.017997], [5.698524, 2.528036, 16.197157], [3.798259, 4.252691, 16.861557], [3.803967, 1.689679, 17.736322], [5.698177, 3.419101, 18.62428], [5.698468, 0.856528, 19.444901], [5.694763, 1.695939, 0.848483], [7.598259, 3.429372, 1.756773], [7.598519, 0.863926, 2.602404], [5.698547, 2.575912, 3.271269], [5.701246, 8.509401, 4.46123], [5.695021, 2.534992, 13.825767], [7.596136, 4.254906, 13.193591], [3.795125, 1.70722, 12.27754], [5.695568, 3.430845, 11.384206], [5.694357, 0.858898, 10.611946], [3.795005, 2.556538, 9.728483], [5.695153, 4.256046, 8.839683], [5.693911, 1.681622, 8.069932], [7.595563, 3.406531, 7.181832], [3.795561, 0.85392, 6.258874], [5.697115, 2.57694, 5.634954], [5.695749, 5.094162, 15.01274], [7.600137, 6.777986, 16.198072], [5.698051, 8.498497, 16.853182], [5.698309, 5.94394, 17.72843], [7.602072, 7.663858, 18.636901], [7.599139, 5.106732, 19.451713], [7.597918, 5.944815, 0.845861], [1.900687, 7.669056, 1.758597], [1.91615, 5.097415, 2.605777], [7.597042, 6.777638, 3.226295], [7.596265, 4.270443, 4.453158], [7.593922, 6.78252, 13.824934], [1.895419, 8.502046, 13.193419], [5.696215, 5.955182, 12.275194], [7.594383, 7.677802, 11.382791], [7.594824, 5.11019, 10.598529], [5.694068, 6.805711, 9.723799], [7.59492, 8.501959, 8.837937], [7.595159, 5.94113, 8.055086], [1.891481, 7.652829, 7.164902], [5.702157, 5.105557, 6.251941], [7.59523, 6.83112, 5.590777]]}, "relaxed_by_dft_angstrom": {"symbols": ["Rh", "Rh", "Rh", "Rh", "Rh", "Rh", "Rh", "Rh", "Rh", "Rh", "Rh", "Rh", "Rh", "Rh", "Rh", "Rh", "Rh", "Rh", "Rh", "Rh", "Rh", "Rh", "Rh", "Rh", "Rh", "Rh", "Rh", "Rh", "Rh", "Rh", "Rh", "Rh", "Rh", "Rh", "Rh", "Rh", "Rh", "Rh", "Rh", "Rh", "Rh", "Rh", "Rh", "Rh", "Rh", "Rh", "Rh", "Rh", "Rh", "Rh", "Rh", "Rh", "Rh", "Rh", "Rh", "Rh", "Rh", "Rh", "Rh", "Rh", "Rh", "Rh", "Rh", "Rh", "Rh", "Rh", "Rh", "Rh", "Rh", "Rh", "Rh", "Rh", "Rh", "Rh", "Rh", "Cu", "Rh", "Rh", "Rh", "Rh", "Rh", "Rh", "Rh", "Rh", "Rh", "Rh", "Rh", "Rh"], "cell": [[7.5994, 0.0, 0.0], [0.0, 8.496387, 0.0], [1.89985, 0.849639, 19.427952]], "positions": [[7.600294, 0.843364, 15.017867], [1.898039, 2.523254, 16.204733], [7.59544, 4.249274, 16.861953], [7.589709, 1.685474, 17.737321], [1.897707, 3.415518, 18.636243], [9.49692, 0.848151, 19.472674], [1.900995, 1.693137, 0.848493], [3.797388, 3.411508, 1.746008], [3.797702, 0.845519, 2.626497], [1.900047, 2.574006, 3.27277], [1.892257, 8.51166, 4.464435], [1.894835, 2.536854, 13.829055], [3.795116, 4.256079, 13.191982], [7.595936, 1.707584, 12.279697], [1.895698, 3.433222, 11.383268], [1.896447, 0.860502, 10.610635], [7.595308, 2.558829, 9.728245], [1.895179, 4.258711, 8.836351], [1.898948, 1.683106, 8.069326], [3.796119, 3.405084, 7.178254], [7.596057, 0.854378, 6.252484], [1.891472, 2.580408, 5.635746], [1.895639, 5.091016, 15.024466], [3.79684, 6.774687, 16.198247], [1.897588, 8.501702, 16.868942], [1.897825, 5.936266, 17.725246], [3.792904, 7.661614, 18.639033], [3.795396, 5.103911, 19.453176], [3.797352, 5.938419, 0.842136], [5.702928, 7.666293, 1.766029], [5.681371, 5.09641, 2.60683], [3.79758, 6.821687, 3.263164], [3.796978, 4.265528, 4.46779], [3.796008, 6.784546, 13.825625], [5.695554, 8.504992, 13.193859], [1.894955, 5.957073, 12.276849], [3.796044, 7.679332, 11.383068], [3.79521, 5.10944, 10.611194], [1.896181, 6.807294, 9.721277], [3.796141, 8.500536, 8.833855], [3.796185, 5.931268, 8.069], [5.704506, 7.656177, 7.159315], [1.891864, 5.106953, 6.247988], [3.79606, 6.820237, 5.632655], [3.791843, 0.842323, 15.017625], [5.697397, 2.522197, 16.197344], [3.798719, 4.248845, 16.861448], [3.80478, 1.685282, 17.737667], [5.697236, 3.41831, 18.624961], [5.697449, 0.850822, 19.448628], [5.693737, 1.693355, 0.848208], [7.597224, 3.427915, 1.756974], [7.597051, 0.859333, 2.600866], [5.69516, 2.574215, 3.272826], [5.701401, 8.511855, 4.465212], [5.695791, 2.539284, 13.827506], [7.596152, 4.256272, 13.189905], [3.795032, 1.707716, 12.280243], [5.695695, 3.433107, 11.382482], [5.694814, 0.860437, 10.611726], [3.796076, 2.557498, 9.729375], [5.696939, 4.259096, 8.836138], [5.693339, 1.683121, 8.069658], [7.595849, 3.408439, 7.180939], [3.796063, 0.855352, 6.255557], [5.700654, 2.580004, 5.635702], [5.697208, 5.093735, 15.011567], [7.598188, 6.775673, 16.19885], [5.697024, 8.492341, 16.850897], [5.697054, 5.945152, 17.732165], [7.601603, 7.661623, 18.638956], [7.599311, 5.103972, 19.453117], [7.597075, 5.938577, 0.846776], [1.892208, 7.666229, 1.765951], [1.913671, 5.096272, 2.606962], [7.597349, 6.772232, 3.225728], [7.596712, 4.281543, 4.452441], [7.594535, 6.78439, 13.825452], [1.896109, 8.503968, 13.191898], [5.696321, 5.956505, 12.275599], [7.595138, 7.680092, 11.381962], [7.595766, 5.111001, 10.59945], [5.695526, 6.806845, 9.721347], [7.595606, 8.506247, 8.838022], [7.595755, 5.942255, 8.050053], [1.88787, 7.655852, 7.159723], [5.700517, 5.106854, 6.247819], [7.595749, 6.84028, 5.587468]]}}, {"cell": "Σ5(210) tilt boundary with one Cu", "site": "in place of one Rh, 0.1 Å from site 5, with like sites only 2.66 Å apart, 12 neighbours at 2.57–2.74 Å and the next at 3.72", "energy_from_the_grain_eV": -0.167, "k_mesh": [4, 4, 2], "energy_eV": -564747.7804039998, "stress_GPa": [[2.9934, -0.0007, 0.0048], [-0.0007, 3.4426, 0.0999], [0.0048, 0.0999, 0.0148]], "total_site_moment_bohr_magnetons": 0.0, "start_made_by": "relaxation in the learned potential PET-OMat", "start_angstrom": {"symbols": ["Rh", "Rh", "Rh", "Rh", "Rh", "Rh", "Rh", "Rh", "Rh", "Rh", "Rh", "Rh", "Rh", "Rh", "Rh", "Rh", "Rh", "Rh", "Rh", "Rh", "Rh", "Rh", "Rh", "Rh", "Rh", "Rh", "Rh", "Rh", "Rh", "Rh", "Rh", "Rh", "Rh", "Rh", "Rh", "Rh", "Rh", "Rh", "Rh", "Rh", "Rh", "Rh", "Rh", "Rh", "Rh", "Rh", "Rh", "Rh", "Rh", "Rh", "Cu", "Rh", "Rh", "Rh", "Rh", "Rh", "Rh", "Rh", "Rh", "Rh", "Rh", "Rh", "Rh", "Rh", "Rh", "Rh", "Rh", "Rh", "Rh", "Rh", "Rh", "Rh", "Rh", "Rh", "Rh", "Rh", "Rh", "Rh", "Rh", "Rh", "Rh", "Rh", "Rh", "Rh", "Rh", "Rh", "Rh", "Rh"], "cell": [[7.5994, 0.0, 0.0], [0.0, 8.496387, 0.0], [1.89985, 0.849639, 19.427952]], "positions": [[7.595603, 0.843744, 15.029252], [1.893884, 2.48958, 16.201482], [7.597907, 4.221337, 16.875373], [7.598167, 1.659375, 17.737256], [1.900908, 3.387079, 18.627232], [9.501669, 0.821958, 19.448242], [1.898472, 1.654856, 0.833064], [3.800348, 3.375673, 1.735178], [3.800212, 0.827069, 2.609196], [1.898807, 2.543394, 3.266003], [1.897026, 8.516109, 4.446546], [1.894862, 2.564416, 13.828918], [3.794789, 4.276817, 13.194619], [7.594586, 1.731006, 12.278929], [1.894878, 3.456095, 11.385234], [1.89468, 0.88642, 10.613402], [7.593534, 2.582512, 9.728731], [1.895376, 4.282491, 8.845634], [1.895312, 1.711852, 8.068899], [3.797125, 3.430913, 7.179315], [7.595711, 0.883792, 6.260175], [1.895385, 2.612631, 5.634377], [1.90088, 5.084963, 15.031845], [3.798559, 6.743753, 16.193399], [1.896453, 8.47449, 16.856261], [1.904219, 5.91665, 17.728836], [3.79842, 7.627559, 18.625987], [3.798754, 5.06706, 19.449388], [3.801744, 5.906284, 0.836112], [5.698324, 7.630154, 1.742284], [5.698534, 5.060143, 2.607112], [3.794664, 6.782576, 3.264436], [3.789503, 4.269067, 4.468735], [3.794679, 6.811651, 13.825702], [5.695082, 8.525112, 13.195575], [1.894476, 5.979364, 12.279289], [3.79524, 7.706017, 11.384669], [3.794598, 5.134512, 10.613745], [1.894908, 6.831829, 9.730588], [3.79746, 8.533157, 8.843069], [3.79539, 5.961039, 8.069657], [5.695655, 7.678189, 7.180314], [1.895585, 5.132267, 6.27106], [3.792447, 6.861837, 5.634502], [3.795938, 0.84256, 15.022535], [5.70355, 2.48973, 16.201131], [3.798354, 4.220889, 16.854115], [3.798629, 1.660838, 17.720595], [5.69543, 3.387018, 18.626872], [5.694482, 0.821749, 19.447727], [5.698048, 1.653354, 0.809741], [7.596202, 3.375688, 1.735184], [7.596457, 0.827092, 2.609765], [5.698474, 2.504875, 3.233925], [5.696322, 8.508528, 4.443368], [5.694448, 2.564797, 13.828479], [7.594996, 4.277393, 13.199088], [3.795516, 1.731466, 12.278112], [5.694753, 3.45635, 11.384584], [5.694917, 0.887225, 10.610406], [3.795868, 2.582721, 9.728254], [5.695076, 4.283756, 8.843797], [5.69509, 1.718257, 8.051981], [7.594097, 3.430839, 7.179433], [3.795032, 0.883754, 6.260325], [5.695053, 2.617855, 5.614954], [5.691236, 5.084555, 15.031563], [7.598422, 6.737217, 16.201379], [5.700273, 8.474368, 16.856096], [5.693181, 5.916581, 17.728757], [7.598029, 7.640327, 18.630856], [7.598223, 5.073877, 19.44972], [7.594767, 5.9064, 0.83618], [1.898742, 7.633117, 1.740376], [1.898806, 5.070421, 2.606159], [7.602585, 6.782589, 3.264465], [7.60252, 4.268669, 4.468891], [7.594372, 6.812376, 13.830502], [1.895044, 8.525151, 13.194587], [5.695915, 5.979502, 12.278807], [7.594018, 7.705173, 11.386222], [7.594756, 5.134152, 10.6143], [5.694719, 6.831788, 9.730038], [7.592731, 8.533029, 8.843438], [7.594691, 5.960932, 8.069884], [1.895866, 7.679255, 7.185278], [5.69531, 5.132729, 6.260923], [7.597677, 6.861692, 5.634588]]}, "relaxed_by_dft_angstrom": {"symbols": ["Rh", "Rh", "Rh", "Rh", "Rh", "Rh", "Rh", "Rh", "Rh", "Rh", "Rh", "Rh", "Rh", "Rh", "Rh", "Rh", "Rh", "Rh", "Rh", "Rh", "Rh", "Rh", "Rh", "Rh", "Rh", "Rh", "Rh", "Rh", "Rh", "Rh", "Rh", "Rh", "Rh", "Rh", "Rh", "Rh", "Rh", "Rh", "Rh", "Rh", "Rh", "Rh", "Rh", "Rh", "Rh", "Rh", "Rh", "Rh", "Rh", "Rh", "Cu", "Rh", "Rh", "Rh", "Rh", "Rh", "Rh", "Rh", "Rh", "Rh", "Rh", "Rh", "Rh", "Rh", "Rh", "Rh", "Rh", "Rh", "Rh", "Rh", "Rh", "Rh", "Rh", "Rh", "Rh", "Rh", "Rh", "Rh", "Rh", "Rh", "Rh", "Rh", "Rh", "Rh", "Rh", "Rh", "Rh", "Rh"], "cell": [[7.5994, 0.0, 0.0], [0.0, 8.496387, 0.0], [1.89985, 0.849639, 19.427952]], "positions": [[7.59606, 0.838269, 15.025184], [1.89294, 2.479839, 16.206049], [7.597244, 4.214003, 16.875588], [7.597305, 1.653267, 17.742172], [1.901407, 3.38239, 18.629942], [9.500665, 0.816724, 19.449174], [1.897737, 1.648314, 0.83271], [3.803465, 3.371497, 1.738235], [3.800956, 0.821249, 2.604769], [1.898098, 2.539821, 3.269701], [1.89685, 8.515462, 4.447026], [1.895004, 2.573139, 13.833165], [3.795498, 4.282189, 13.190005], [7.59484, 1.735562, 12.28025], [1.895888, 3.461864, 11.38557], [1.895763, 0.891809, 10.612171], [7.594149, 2.586829, 9.729635], [1.89601, 4.287545, 8.844225], [1.896115, 1.715836, 8.069273], [3.797389, 3.436082, 7.176814], [7.596524, 0.887947, 6.256995], [1.896055, 2.619652, 5.637702], [1.902927, 5.080574, 15.032647], [3.797763, 6.734052, 16.195312], [1.894586, 8.466669, 16.851488], [1.901761, 5.909775, 17.728066], [3.797605, 7.62017, 18.624999], [3.797824, 5.058936, 19.449816], [3.79951, 5.899, 0.836559], [5.697363, 7.628448, 1.740316], [5.69754, 5.055297, 2.607057], [3.790368, 6.780062, 3.263956], [3.786802, 4.273065, 4.469415], [3.795318, 6.821019, 13.829889], [5.696056, 8.531596, 13.194168], [1.895354, 5.983814, 12.282078], [3.795794, 7.711922, 11.384251], [3.795018, 5.141157, 10.612176], [1.895517, 6.837115, 9.731479], [3.798088, 8.538096, 8.840251], [3.795541, 5.964759, 8.07019], [5.696059, 7.683589, 7.176982], [1.896128, 5.137602, 6.26738], [3.795655, 6.865816, 5.634667], [3.796669, 0.84625, 15.024417], [5.702674, 2.479791, 16.205949], [3.797355, 4.214822, 16.849742], [3.79757, 1.650818, 17.719071], [5.693978, 3.382417, 18.629884], [5.694119, 0.816817, 19.448918], [5.697517, 1.641955, 0.811899], [7.59181, 3.371431, 1.73804], [7.594002, 0.82114, 2.605014], [5.697827, 2.499673, 3.232993], [5.696553, 8.505792, 4.452711], [5.695502, 2.573767, 13.832538], [7.595674, 4.283036, 13.197377], [3.795978, 1.735277, 12.281417], [5.69535, 3.462246, 11.384471], [5.695289, 0.892123, 10.610352], [3.796952, 2.587135, 9.729129], [5.695731, 4.288288, 8.841095], [5.69554, 1.722459, 8.052666], [7.594113, 3.436016, 7.176223], [3.795137, 0.887922, 6.257256], [5.695355, 2.618427, 5.613056], [5.690502, 5.080688, 15.032389], [7.597657, 6.729134, 16.202752], [5.700306, 8.466643, 16.851054], [5.693316, 5.909879, 17.727822], [7.597459, 7.633797, 18.628592], [7.597395, 5.064356, 19.450188], [7.595328, 5.898969, 0.836569], [1.897912, 7.631723, 1.738631], [1.897773, 5.07031, 2.607844], [7.605152, 6.780123, 3.263853], [7.606477, 4.273331, 4.47011], [7.594751, 6.820879, 13.832566], [1.89545, 8.531705, 13.194643], [5.69573, 5.983438, 12.281851], [7.59495, 7.710606, 11.384682], [7.595746, 5.139588, 10.61315], [5.695898, 6.836291, 9.730442], [7.593308, 8.537921, 8.841102], [7.596066, 5.964705, 8.070292], [1.895839, 7.684828, 7.180941], [5.695691, 5.1334, 6.259312], [7.595487, 6.865688, 5.6345]]}}, {"cell": "Σ5(210) tilt boundary with one Cu", "site": "in place of one Rh, 0.0 Å from site 2, 12 neighbours at 2.76–2.85 Å and the next at 3.80", "energy_from_the_grain_eV": -0.067, "k_mesh": [4, 4, 2], "energy_eV": -564747.6838013593, "stress_GPa": [[2.7001, -0.0013, 0.0058], [-0.0013, 3.1154, 0.107], [0.0058, 0.107, -0.3547]], "total_site_moment_bohr_magnetons": 0.0, "start_made_by": "relaxation in the learned potential PET-OMat", "start_angstrom": {"symbols": ["Rh", "Rh", "Rh", "Rh", "Rh", "Rh", "Rh", "Rh", "Rh", "Rh", "Rh", "Rh", "Rh", "Rh", "Rh", "Rh", "Rh", "Rh", "Rh", "Rh", "Rh", "Rh", "Cu", "Rh", "Rh", "Rh", "Rh", "Rh", "Rh", "Rh", "Rh", "Rh", "Rh", "Rh", "Rh", "Rh", "Rh", "Rh", "Rh", "Rh", "Rh", "Rh", "Rh", "Rh", "Rh", "Rh", "Rh", "Rh", "Rh", "Rh", "Rh", "Rh", "Rh", "Rh", "Rh", "Rh", "Rh", "Rh", "Rh", "Rh", "Rh", "Rh", "Rh", "Rh", "Rh", "Rh", "Rh", "Rh", "Rh", "Rh", "Rh", "Rh", "Rh", "Rh", "Rh", "Rh", "Rh", "Rh", "Rh", "Rh", "Rh", "Rh", "Rh", "Rh", "Rh", "Rh", "Rh", "Rh"], "cell": [[7.5994, 0.0, 0.0], [0.0, 8.496387, 0.0], [1.89985, 0.849639, 19.427952]], "positions": [[7.587742, 0.854189, 15.012819], [1.898264, 2.522796, 16.190178], [7.601301, 4.246159, 16.867553], [7.596324, 1.68691, 17.714744], [1.89816, 3.423494, 18.613678], [9.49803, 0.857021, 19.442177], [1.901535, 1.697397, 0.830093], [3.798251, 3.421189, 1.741975], [3.798456, 0.861058, 2.611172], [1.897153, 2.582261, 3.26409], [1.896133, 8.515346, 4.452431], [1.894905, 2.523945, 13.828398], [3.79134, 4.243994, 13.180431], [7.593028, 1.69797, 12.285099], [1.895019, 3.433133, 11.399578], [1.895308, 0.856116, 10.618729], [7.591656, 2.556682, 9.737693], [1.895622, 4.252486, 8.852019], [1.895464, 1.683527, 8.076721], [3.795369, 3.403319, 7.185817], [7.594802, 0.857384, 6.269558], [1.895184, 2.577393, 5.635502], [1.898807, 5.074993, 15.012137], [3.80652, 6.77635, 16.184933], [1.898382, 8.491142, 16.855551], [1.898082, 5.954877, 17.709959], [3.798444, 7.665154, 18.626401], [3.797106, 5.107668, 19.444657], [3.79812, 5.942161, 0.835267], [5.697713, 7.670403, 1.740861], [5.697958, 5.10845, 2.608595], [3.79843, 6.83056, 3.265514], [3.796057, 4.26659, 4.453411], [3.80222, 6.775197, 13.833275], [5.695321, 8.49704, 13.187902], [1.895272, 5.966485, 12.28792], [3.7949, 7.67501, 11.386259], [3.793414, 5.106668, 10.616251], [1.895228, 6.804877, 9.729219], [3.796152, 8.502842, 8.847123], [3.7955, 5.930475, 8.073652], [5.696208, 7.651053, 7.183553], [1.895861, 5.105354, 6.27021], [3.79433, 6.826472, 5.634897], [3.803498, 0.853145, 15.01253], [5.69783, 2.528994, 16.192927], [3.794175, 4.24584, 16.868193], [3.800182, 1.68711, 17.714957], [5.698338, 3.417579, 18.622584], [5.698258, 0.856557, 19.451721], [5.694657, 1.697311, 0.829637], [7.598264, 3.418862, 1.735751], [7.59823, 0.861556, 2.6046], [5.699583, 2.582325, 3.263391], [5.697071, 8.51512, 4.450254], [5.695007, 2.52969, 13.825964], [7.598629, 4.24442, 13.181872], [3.797564, 1.697698, 12.285464], [5.694667, 3.42669, 11.38938], [5.69483, 0.855257, 10.609581], [3.797891, 2.556475, 9.73774], [5.695148, 4.254153, 8.846211], [5.695101, 1.682549, 8.071769], [7.596048, 3.403293, 7.186241], [3.79613, 0.857806, 6.269659], [5.695424, 2.579179, 5.634241], [5.695244, 5.087829, 15.010936], [7.589175, 6.777202, 16.184451], [5.697806, 8.499013, 16.862085], [5.698358, 5.938193, 17.720354], [7.59806, 7.665048, 18.626033], [7.599483, 5.107832, 19.444499], [7.597745, 5.944989, 0.837765], [1.899125, 7.670181, 1.740728], [1.898953, 5.10851, 2.60846], [7.597954, 6.832211, 3.262426], [7.596762, 4.266153, 4.452004], [7.586769, 6.775344, 13.832986], [1.895247, 8.489302, 13.196208], [5.695004, 5.951033, 12.27785], [7.594702, 7.675063, 11.38629], [7.595964, 5.106583, 10.616587], [5.694786, 6.801874, 9.732497], [7.594483, 8.502855, 8.847396], [7.594827, 5.930171, 8.074358], [1.895597, 7.651066, 7.188027], [5.695609, 5.106584, 6.26881], [7.596167, 6.825189, 5.633589]]}, "relaxed_by_dft_angstrom": {"symbols": ["Rh", "Rh", "Rh", "Rh", "Rh", "Rh", "Rh", "Rh", "Rh", "Rh", "Rh", "Rh", "Rh", "Rh", "Rh", "Rh", "Rh", "Rh", "Rh", "Rh", "Rh", "Rh", "Cu", "Rh", "Rh", "Rh", "Rh", "Rh", "Rh", "Rh", "Rh", "Rh", "Rh", "Rh", "Rh", "Rh", "Rh", "Rh", "Rh", "Rh", "Rh", "Rh", "Rh", "Rh", "Rh", "Rh", "Rh", "Rh", "Rh", "Rh", "Rh", "Rh", "Rh", "Rh", "Rh", "Rh", "Rh", "Rh", "Rh", "Rh", "Rh", "Rh", "Rh", "Rh", "Rh", "Rh", "Rh", "Rh", "Rh", "Rh", "Rh", "Rh", "Rh", "Rh", "Rh", "Rh", "Rh", "Rh", "Rh", "Rh", "Rh", "Rh", "Rh", "Rh", "Rh", "Rh", "Rh", "Rh"], "cell": [[7.5994, 0.0, 0.0], [0.0, 8.496387, 0.0], [1.89985, 0.849639, 19.427952]], "positions": [[7.591895, 0.859136, 15.01045], [1.897928, 2.532353, 16.190405], [7.595797, 4.248228, 16.871662], [7.595968, 1.685952, 17.712252], [1.897827, 3.425543, 18.616581], [9.497036, 0.855982, 19.44215], [1.901042, 1.695231, 0.828599], [3.798058, 3.421782, 1.74235], [3.797859, 0.859739, 2.610331], [1.897601, 2.580467, 3.264305], [1.895582, 8.516976, 4.450138], [1.895784, 2.528526, 13.829265], [3.795613, 4.24697, 13.178605], [7.593086, 1.696756, 12.287367], [1.895875, 3.434179, 11.397216], [1.895666, 0.854946, 10.618857], [7.592545, 2.556046, 9.739286], [1.896294, 4.253161, 8.850864], [1.896286, 1.683187, 8.077023], [3.795078, 3.404337, 7.185151], [7.595486, 0.857455, 6.267867], [1.895356, 2.578486, 5.635632], [1.896823, 5.068851, 15.010195], [3.805316, 6.776197, 16.185334], [1.897566, 8.492277, 16.849943], [1.897755, 5.951164, 17.697151], [3.796901, 7.666106, 18.625997], [3.795238, 5.1073, 19.445336], [3.797738, 5.940335, 0.834044], [5.696999, 7.669958, 1.741977], [5.69638, 5.107041, 2.609856], [3.797462, 6.82929, 3.266802], [3.795319, 4.266731, 4.45453], [3.803976, 6.779415, 13.836318], [5.695709, 8.49801, 13.193047], [1.895788, 5.961755, 12.303691], [3.79548, 7.674994, 11.386099], [3.793147, 5.107016, 10.617301], [1.896026, 6.80344, 9.729019], [3.79629, 8.502984, 8.845647], [3.797073, 5.930672, 8.073707], [5.69654, 7.65243, 7.182414], [1.896442, 5.104997, 6.26914], [3.794842, 6.827956, 5.635644], [3.800632, 0.858573, 15.010122], [5.697448, 2.525883, 16.194745], [3.79849, 4.248333, 16.871726], [3.79875, 1.685804, 17.712398], [5.697402, 3.41954, 18.623563], [5.69754, 0.853926, 19.44837], [5.693936, 1.695143, 0.827869], [7.596862, 3.418727, 1.738101], [7.597243, 0.859355, 2.60487], [5.698194, 2.578817, 3.265002], [5.698148, 8.515428, 4.451684], [5.695191, 2.529524, 13.825781], [7.595718, 4.246914, 13.178601], [3.797916, 1.696662, 12.287504], [5.695313, 3.427502, 11.388133], [5.695494, 0.853865, 10.611126], [3.798692, 2.555727, 9.73935], [5.695368, 4.255735, 8.844223], [5.695695, 1.682099, 8.072035], [7.596489, 3.404804, 7.185562], [3.796283, 0.857836, 6.266777], [5.696197, 2.580691, 5.635153], [5.696189, 5.079267, 15.01011], [7.59, 6.776597, 16.185217], [5.697165, 8.498323, 16.855224], [5.697426, 5.939284, 17.72252], [7.597871, 7.666101, 18.626095], [7.59964, 5.10756, 19.445551], [7.597052, 5.942259, 0.837826], [1.898464, 7.670104, 1.741466], [1.898911, 5.107059, 2.606994], [7.598054, 6.83041, 3.263714], [7.597912, 4.267178, 4.45178], [7.586596, 6.779084, 13.836382], [1.895902, 8.489165, 13.197689], [5.695341, 5.950169, 12.279257], [7.595514, 7.675217, 11.386274], [7.597551, 5.107248, 10.616983], [5.695455, 6.799634, 9.734394], [7.595305, 8.503046, 8.846362], [7.594505, 5.929653, 8.075205], [1.895367, 7.652582, 7.186487], [5.695501, 5.106378, 6.264699], [7.596222, 6.82586, 5.63454]]}}, {"cell": "Σ5(210) tilt boundary with one Cu", "site": "interstitial, 11 neighbours at 2.33–3.17 Å and the next at 3.70", "energy_from_the_grain_eV": 0.025, "k_mesh": [4, 4, 2], "energy_eV": -571162.7818208566, "stress_GPa": [[0.8345, -0.0009, 0.0085], [-0.0009, 1.6097, 0.1521], [0.0085, 0.1521, -3.4091]], "total_site_moment_bohr_magnetons": 0.0, "start_made_by": "relaxation in the learned potential PET-OMat", "start_angstrom": {"symbols": ["Rh", "Rh", "Rh", "Rh", "Rh", "Rh", "Rh", "Rh", "Rh", "Rh", "Rh", "Rh", "Rh", "Rh", "Rh", "Rh", "Rh", "Rh", "Rh", "Rh", "Rh", "Rh", "Rh", "Rh", "Rh", "Rh", "Rh", "Rh", "Rh", "Rh", "Rh", "Rh", "Rh", "Rh", "Rh", "Rh", "Rh", "Rh", "Rh", "Rh", "Rh", "Rh", "Rh", "Rh", "Rh", "Rh", "Rh", "Rh", "Rh", "Rh", "Rh", "Rh", "Rh", "Rh", "Rh", "Rh", "Rh", "Rh", "Rh", "Rh", "Rh", "Rh", "Rh", "Rh", "Rh", "Rh", "Rh", "Rh", "Rh", "Rh", "Rh", "Rh", "Rh", "Rh", "Rh", "Rh", "Rh", "Rh", "Rh", "Rh", "Rh", "Rh", "Rh", "Rh", "Rh", "Rh", "Rh", "Rh", "Cu"], "cell": [[7.5994, 0.0, 0.0], [0.0, 8.496387, 0.0], [1.89985, 0.849639, 19.427952]], "positions": [[7.571374, 0.86514, 15.011198], [1.895828, 2.51943, 16.20743], [7.589197, 4.261386, 16.877522], [7.58574, 1.722514, 17.762291], [1.896289, 3.439829, 18.643077], [9.495778, 0.897111, 19.540628], [1.898142, 1.719908, 0.86489], [3.797154, 3.44218, 1.748611], [3.796475, 0.883337, 2.63486], [1.903101, 2.613412, 3.27148], [1.899448, 8.513217, 4.458841], [1.895221, 2.484893, 13.81219], [3.805011, 4.21938, 13.168092], [7.586593, 1.693856, 12.238441], [1.894683, 3.408561, 11.369732], [1.894818, 0.858262, 10.526791], [7.59303, 2.542909, 9.702171], [1.894846, 4.234339, 8.826653], [1.894939, 1.671381, 8.033515], [3.796665, 3.393243, 7.169494], [7.593454, 0.848933, 6.25527], [1.895315, 2.569253, 5.623056], [1.896056, 4.945649, 14.994979], [3.91156, 6.777795, 16.227413], [1.895073, 8.575498, 17.100253], [1.896258, 5.954091, 17.704065], [3.804008, 7.681715, 18.670454], [3.77904, 5.123879, 19.471302], [3.795985, 5.957367, 0.871427], [5.694793, 7.691449, 1.773108], [5.699932, 5.128306, 2.629768], [3.796771, 6.854369, 3.278247], [3.796962, 4.273448, 4.449581], [3.883153, 6.731198, 13.794241], [5.694366, 8.484614, 13.154229], [1.895348, 5.921825, 12.286892], [3.800615, 7.652859, 11.348677], [3.77925, 5.082752, 10.588178], [1.8947, 6.781437, 9.712595], [3.796159, 8.48621, 8.82126], [3.790069, 5.911964, 8.058605], [5.695523, 7.63798, 7.171845], [1.894512, 5.096086, 6.259181], [3.794438, 6.808416, 5.637063], [3.818132, 0.86502, 15.01061], [5.695845, 2.542196, 16.201391], [3.802285, 4.260635, 16.878286], [3.80625, 1.722412, 17.761534], [5.696079, 3.425376, 18.647767], [5.696116, 0.881501, 19.48308], [5.694158, 1.72037, 0.866132], [7.595742, 3.435865, 1.763371], [7.596488, 0.887656, 2.666651], [5.689855, 2.613623, 3.275351], [5.691373, 8.514594, 4.455308], [5.695009, 2.49931, 13.811405], [7.584923, 4.219816, 13.169074], [3.80332, 1.693941, 12.23855], [5.694429, 3.40079, 11.365049], [5.694397, 0.839958, 10.583108], [3.795799, 2.542788, 9.702028], [5.695073, 4.240049, 8.83424], [5.694768, 1.668343, 8.056407], [7.593582, 3.392781, 7.169129], [3.796269, 0.848224, 6.255918], [5.69428, 2.564098, 5.631663], [5.695165, 5.073454, 15.008864], [7.480175, 6.779178, 16.227108], [5.695097, 8.530111, 16.908937], [5.695962, 5.931306, 17.814559], [7.587739, 7.681628, 18.670817], [7.613397, 5.123861, 19.470814], [7.596053, 5.958614, 0.853465], [1.89822, 7.690862, 1.773204], [1.893332, 5.128625, 2.630071], [7.595736, 6.847371, 3.275252], [7.593452, 4.269895, 4.45341], [7.50652, 6.732136, 13.794181], [1.894658, 8.534553, 12.948634], [5.694828, 5.914357, 12.197479], [7.58824, 7.653163, 11.348245], [7.609841, 5.082861, 10.588256], [5.6946, 6.782619, 9.700821], [7.593495, 8.486406, 8.821135], [7.599341, 5.912413, 8.057246], [1.895128, 7.638938, 7.170579], [5.695493, 5.096542, 6.261508], [7.594899, 6.812266, 5.632896], [1.896233, 7.47744, 15.035931]]}, "relaxed_by_dft_angstrom": {"symbols": ["Rh", "Rh", "Rh", "Rh", "Rh", "Rh", "Rh", "Rh", "Rh", "Rh", "Rh", "Rh", "Rh", "Rh", "Rh", "Rh", "Rh", "Rh", "Rh", "Rh", "Rh", "Rh", "Rh", "Rh", "Rh", "Rh", "Rh", "Rh", "Rh", "Rh", "Rh", "Rh", "Rh", "Rh", "Rh", "Rh", "Rh", "Rh", "Rh", "Rh", "Rh", "Rh", "Rh", "Rh", "Rh", "Rh", "Rh", "Rh", "Rh", "Rh", "Rh", "Rh", "Rh", "Rh", "Rh", "Rh", "Rh", "Rh", "Rh", "Rh", "Rh", "Rh", "Rh", "Rh", "Rh", "Rh", "Rh", "Rh", "Rh", "Rh", "Rh", "Rh", "Rh", "Rh", "Rh", "Rh", "Rh", "Rh", "Rh", "Rh", "Rh", "Rh", "Rh", "Rh", "Rh", "Rh", "Rh", "Rh", "Cu"], "cell": [[7.5994, 0.0, 0.0], [0.0, 8.496387, 0.0], [1.89985, 0.849639, 19.427952]], "positions": [[7.563504, 0.857702, 15.01199], [1.895785, 2.52343, 16.20501], [7.593144, 4.259569, 16.878568], [7.585163, 1.718876, 17.758483], [1.895899, 3.438966, 18.641514], [9.495377, 0.896213, 19.544225], [1.897202, 1.719298, 0.86385], [3.79662, 3.444438, 1.749325], [3.795336, 0.88422, 2.635825], [1.902039, 2.616866, 3.270967], [1.90129, 8.513221, 4.458463], [1.894966, 2.490269, 13.815811], [3.799916, 4.219236, 13.167764], [7.58686, 1.690971, 12.244928], [1.895294, 3.405633, 11.36949], [1.895225, 0.853893, 10.526936], [7.59436, 2.541501, 9.702519], [1.895327, 4.232735, 8.826154], [1.894849, 1.671874, 8.032682], [3.796641, 3.39383, 7.166766], [7.5937, 0.846904, 6.248067], [1.895915, 2.565359, 5.622611], [1.89472, 4.962746, 14.992472], [3.899306, 6.779375, 16.231272], [1.895727, 8.57748, 17.104033], [1.896063, 5.956224, 17.713377], [3.806497, 7.683585, 18.673759], [3.779855, 5.12392, 19.471997], [3.795613, 5.95762, 0.86917], [5.69479, 7.693274, 1.77497], [5.699767, 5.12778, 2.632221], [3.796634, 6.851971, 3.276698], [3.79657, 4.273972, 4.448686], [3.871565, 6.734442, 13.790959], [5.69479, 8.483756, 13.155804], [1.895303, 5.923642, 12.278525], [3.803259, 7.652476, 11.344808], [3.781365, 5.081751, 10.588616], [1.895198, 6.779885, 9.709624], [3.795895, 8.485398, 8.81856], [3.791319, 5.909243, 8.058449], [5.695757, 7.638198, 7.170717], [1.895173, 5.093189, 6.254779], [3.794455, 6.808806, 5.636841], [3.826847, 0.857972, 15.013745], [5.695938, 2.545926, 16.202256], [3.797855, 4.259638, 16.878082], [3.806062, 1.718618, 17.757551], [5.695715, 3.42814, 18.648563], [5.695596, 0.881317, 19.484323], [5.694381, 1.719725, 0.865556], [7.594796, 3.436045, 1.761134], [7.596384, 0.891034, 2.672908], [5.689839, 2.614378, 3.275595], [5.690242, 8.5145, 4.45536], [5.69484, 2.503649, 13.812638], [7.590227, 4.219428, 13.166762], [3.802771, 1.691359, 12.244751], [5.69478, 3.402202, 11.364416], [5.694725, 0.840267, 10.583896], [3.795685, 2.541263, 9.701952], [5.695313, 4.238273, 8.833135], [5.695779, 1.666108, 8.05689], [7.593672, 3.392846, 7.167294], [3.796737, 0.846594, 6.25224], [5.694615, 2.564017, 5.63167], [5.695275, 5.074276, 15.009512], [7.49201, 6.778832, 16.231461], [5.695771, 8.525884, 16.905349], [5.695384, 5.925658, 17.799376], [7.58474, 7.683874, 18.673976], [7.611325, 5.124067, 19.471967], [7.595576, 5.955946, 0.855682], [1.896861, 7.693184, 1.7752], [1.892053, 5.128694, 2.631893], [7.594971, 6.850086, 3.276225], [7.594576, 4.269989, 4.4534], [7.518571, 6.734728, 13.790957], [1.895453, 8.535861, 12.950275], [5.694918, 5.909224, 12.214952], [7.586503, 7.652579, 11.344949], [7.60853, 5.081759, 10.588867], [5.695135, 6.781671, 9.70273], [7.594444, 8.485493, 8.818331], [7.599027, 5.909392, 8.057893], [1.894848, 7.639592, 7.167824], [5.695377, 5.095429, 6.259714], [7.595641, 6.808768, 5.633547], [1.895627, 7.497307, 15.035978]]}}, {"cell": "clean Σ9(221) tilt boundary", "k_mesh": [4, 4, 2], "energy_eV": -615856.3910071611, "stress_GPa": [[0.2942, -0.0, -0.0], [-0.0, -0.4854, -0.0], [-0.0, -0.0, -0.7075]], "total_site_moment_bohr_magnetons": 0.0, "start_made_by": "relaxation in the learned potential PET-OMat", "start_angstrom": {"symbols": ["Rh", "Rh", "Rh", "Rh", "Rh", "Rh", "Rh", "Rh", "Rh", "Rh", "Rh", "Rh", "Rh", "Rh", "Rh", "Rh", "Rh", "Rh", "Rh", "Rh", "Rh", "Rh", "Rh", "Rh", "Rh", "Rh", "Rh", "Rh", "Rh", "Rh", "Rh", "Rh", "Rh", "Rh", "Rh", "Rh", "Rh", "Rh", "Rh", "Rh", "Rh", "Rh", "Rh", "Rh", "Rh", "Rh", "Rh", "Rh", "Rh", "Rh", "Rh", "Rh", "Rh", "Rh", "Rh", "Rh", "Rh", "Rh", "Rh", "Rh", "Rh", "Rh", "Rh", "Rh", "Rh", "Rh", "Rh", "Rh", "Rh", "Rh", "Rh", "Rh", "Rh", "Rh", "Rh", "Rh", "Rh", "Rh", "Rh", "Rh", "Rh", "Rh", "Rh", "Rh", "Rh", "Rh", "Rh", "Rh", "Rh", "Rh", "Rh", "Rh", "Rh", "Rh", "Rh", "Rh"], "cell": [[8.060381, -0.0, -0.0], [-0.0, 8.060381, -0.0], [0.0, 0.0, 20.782022]], "positions": [[3.3586, 7.579174, 16.051456], [4.701997, 1.852554, 16.621307], [3.3586, 4.03587, 17.299337], [4.701997, 6.291034, 17.965432], [3.3586, 0.482644, 18.555604], [4.701997, 2.700612, 19.188815], [3.3586, 4.92499, 19.835748], [4.701997, 7.198304, 20.455529], [0.671807, 1.362302, 0.320441], [2.015203, 3.58027, 0.953652], [0.671807, 5.832261, 1.543824], [2.015203, 0.027043, 2.209919], [0.671807, 2.21036, 2.887949], [2.015203, 4.54412, 3.4578], [0.671807, 6.694467, 4.010562], [2.015203, 2.664277, 5.107683], [2.015203, 5.428828, 15.498694], [3.3586, 1.398637, 14.401573], [2.015203, 3.548984, 13.848811], [3.3586, 5.882744, 13.27896], [2.015203, 8.066061, 12.600929], [3.3586, 2.260843, 11.934835], [2.015203, 4.512834, 11.344663], [3.3586, 6.730802, 10.711452], [2.015203, 0.8948, 10.064519], [3.3586, 3.168114, 9.444737], [2.015203, 5.392493, 8.797804], [3.3586, 7.61046, 8.164593], [2.015203, 1.80207, 7.574421], [3.3586, 4.057234, 6.908327], [2.015203, 6.240551, 6.230296], [3.3586, 0.51393, 5.660445], [6.045394, 7.579174, 16.051456], [7.388791, 1.852554, 16.621307], [6.045394, 4.03587, 17.299337], [7.388791, 6.291034, 17.965432], [6.045394, 0.482644, 18.555604], [7.388791, 2.700612, 19.188815], [6.045394, 4.92499, 19.835748], [7.388791, 7.198304, 20.455529], [3.3586, 1.362302, 0.320441], [4.701997, 3.58027, 0.953652], [3.3586, 5.832261, 1.543824], [4.701997, 0.027043, 2.209919], [3.3586, 2.21036, 2.887949], [4.701997, 4.54412, 3.4578], [3.3586, 6.694467, 4.010562], [4.701997, 2.664277, 5.107683], [4.701997, 5.428828, 15.498694], [6.045394, 1.398637, 14.401573], [4.701997, 3.548984, 13.848811], [6.045394, 5.882744, 13.27896], [4.701997, 8.066061, 12.600929], [6.045394, 2.260843, 11.934835], [4.701997, 4.512834, 11.344663], [6.045394, 6.730802, 10.711452], [4.701997, 0.8948, 10.064519], [6.045394, 3.168114, 9.444737], [4.701997, 5.392493, 8.797804], [6.045394, 7.61046, 8.164593], [4.701997, 1.80207, 7.574421], [6.045394, 4.057234, 6.908327], [4.701997, 6.240551, 6.230296], [6.045394, 0.51393, 5.660445], [0.671807, 7.579174, 16.051456], [2.015203, 1.852554, 16.621307], [0.671807, 4.03587, 17.299337], [2.015203, 6.291034, 17.965432], [0.671807, 0.482644, 18.555604], [2.015203, 2.700612, 19.188815], [0.671807, 4.92499, 19.835748], [2.015203, 7.198304, 20.455529], [6.045394, 1.362302, 0.320441], [7.388791, 3.58027, 0.953652], [6.045394, 5.832261, 1.543824], [7.388791, 0.027043, 2.209919], [6.045394, 2.21036, 2.887949], [7.388791, 4.54412, 3.4578], [6.045394, 6.694467, 4.010562], [7.388791, 2.664277, 5.107683], [7.388791, 5.428828, 15.498694], [0.671807, 1.398637, 14.401573], [7.388791, 3.548984, 13.848811], [0.671807, 5.882744, 13.27896], [7.388791, 8.066061, 12.600929], [0.671807, 2.260843, 11.934835], [7.388791, 4.512834, 11.344663], [0.671807, 6.730802, 10.711452], [7.388791, 0.8948, 10.064519], [0.671807, 3.168114, 9.444737], [7.388791, 5.392493, 8.797804], [0.671807, 7.61046, 8.164593], [7.388791, 1.80207, 7.574421], [0.671807, 4.057234, 6.908327], [7.388791, 6.240551, 6.230296], [0.671807, 0.51393, 5.660445]]}, "relaxed_by_dft_angstrom": {"symbols": ["Rh", "Rh", "Rh", "Rh", "Rh", "Rh", "Rh", "Rh", "Rh", "Rh", "Rh", "Rh", "Rh", "Rh", "Rh", "Rh", "Rh", "Rh", "Rh", "Rh", "Rh", "Rh", "Rh", "Rh", "Rh", "Rh", "Rh", "Rh", "Rh", "Rh", "Rh", "Rh", "Rh", "Rh", "Rh", "Rh", "Rh", "Rh", "Rh", "Rh", "Rh", "Rh", "Rh", "Rh", "Rh", "Rh", "Rh", "Rh", "Rh", "Rh", "Rh", "Rh", "Rh", "Rh", "Rh", "Rh", "Rh", "Rh", "Rh", "Rh", "Rh", "Rh", "Rh", "Rh", "Rh", "Rh", "Rh", "Rh", "Rh", "Rh", "Rh", "Rh", "Rh", "Rh", "Rh", "Rh", "Rh", "Rh", "Rh", "Rh", "Rh", "Rh", "Rh", "Rh", "Rh", "Rh", "Rh", "Rh", "Rh", "Rh", "Rh", "Rh", "Rh", "Rh", "Rh", "Rh"], "cell": [[8.060381, 0.0, 0.0], [0.0, 8.060381, 0.0], [0.0, 0.0, 20.782022]], "positions": [[3.3586, 7.581341, 16.048625], [4.701997, 1.863163, 16.630248], [3.3586, 4.046292, 17.308897], [4.701997, 6.29341, 17.966564], [3.3586, 0.483321, 18.555436], [4.701997, 2.701338, 19.191984], [3.3586, 4.923671, 19.841101], [4.701997, 7.199623, 20.450177], [0.671807, 1.361575, 0.317271], [2.015203, 3.579593, 0.95382], [0.671807, 5.829884, 1.542692], [2.015203, 0.016621, 2.200359], [0.671807, 2.199751, 2.879008], [2.015203, 4.541954, 3.460631], [0.671807, 6.699629, 4.013869], [2.015203, 2.669439, 5.104376], [2.015203, 5.423666, 15.495387], [3.3586, 1.393475, 14.40488], [2.015203, 3.551151, 13.851642], [3.3586, 5.893353, 13.270019], [2.015203, 8.076483, 12.59137], [3.3586, 2.26322, 11.933703], [2.015203, 4.513511, 11.344831], [3.3586, 6.731529, 10.708282], [2.015203, 0.893481, 10.059166], [3.3586, 3.169433, 9.45009], [2.015203, 5.391766, 8.800973], [3.3586, 7.609784, 8.164425], [2.015203, 1.799694, 7.575553], [3.3586, 4.046812, 6.917886], [2.015203, 6.229941, 6.239237], [3.3586, 0.511763, 5.657614], [6.045394, 7.581341, 16.048625], [7.388791, 1.863163, 16.630248], [6.045394, 4.046292, 17.308897], [7.388791, 6.29341, 17.966564], [6.045394, 0.483321, 18.555436], [7.388791, 2.701338, 19.191984], [6.045394, 4.923671, 19.841101], [7.388791, 7.199623, 20.450177], [3.3586, 1.361575, 0.317271], [4.701997, 3.579593, 0.95382], [3.3586, 5.829884, 1.542692], [4.701997, 0.016621, 2.200359], [3.3586, 2.199751, 2.879008], [4.701997, 4.541954, 3.460631], [3.3586, 6.699629, 4.013869], [4.701997, 2.669439, 5.104376], [4.701997, 5.423666, 15.495387], [6.045394, 1.393475, 14.40488], [4.701997, 3.551151, 13.851642], [6.045394, 5.893353, 13.270019], [4.701997, 8.076483, 12.59137], [6.045394, 2.26322, 11.933703], [4.701997, 4.513511, 11.344831], [6.045394, 6.731529, 10.708282], [4.701997, 0.893481, 10.059166], [6.045394, 3.169433, 9.45009], [4.701997, 5.391766, 8.800973], [6.045394, 7.609784, 8.164425], [4.701997, 1.799694, 7.575553], [6.045394, 4.046812, 6.917886], [4.701997, 6.229941, 6.239237], [6.045394, 0.511763, 5.657614], [0.671807, 7.581341, 16.048625], [2.015203, 1.863163, 16.630248], [0.671807, 4.046292, 17.308897], [2.015203, 6.29341, 17.966564], [0.671807, 0.483321, 18.555436], [2.015203, 2.701338, 19.191984], [0.671807, 4.923671, 19.841101], [2.015203, 7.199623, 20.450177], [6.045394, 1.361575, 0.317271], [7.388791, 3.579593, 0.95382], [6.045394, 5.829884, 1.542692], [7.388791, 0.016621, 2.200359], [6.045394, 2.199751, 2.879008], [7.388791, 4.541954, 3.460631], [6.045394, 6.699629, 4.013869], [7.388791, 2.669439, 5.104376], [7.388791, 5.423666, 15.495387], [0.671807, 1.393475, 14.40488], [7.388791, 3.551151, 13.851642], [0.671807, 5.893353, 13.270019], [7.388791, 8.076483, 12.59137], [0.671807, 2.26322, 11.933703], [7.388791, 4.513511, 11.344831], [0.671807, 6.731529, 10.708282], [7.388791, 0.893481, 10.059166], [0.671807, 3.169433, 9.45009], [7.388791, 5.391766, 8.800973], [0.671807, 7.609784, 8.164425], [7.388791, 1.799694, 7.575553], [0.671807, 4.046812, 6.917886], [7.388791, 6.229941, 6.239237], [0.671807, 0.511763, 5.657614]]}}, {"cell": "Σ9(221) tilt boundary with one Cu", "site": "in place of one Rh, 0.1 Å from site 2, with like sites only 2.69 Å apart, 10 neighbours at 2.48–2.72 Å and the next at 3.35", "energy_from_the_grain_eV": -0.12, "k_mesh": [4, 4, 2], "energy_eV": -616072.1582390498, "stress_GPa": [[0.6711, -0.0, 0.0], [-0.0, -0.2525, -0.0504], [0.0, -0.0504, -0.4384]], "total_site_moment_bohr_magnetons": 0.0, "start_made_by": "relaxation in the learned potential PET-OMat", "start_angstrom": {"symbols": ["Rh", "Rh", "Rh", "Rh", "Rh", "Rh", "Rh", "Rh", "Rh", "Rh", "Rh", "Rh", "Rh", "Rh", "Rh", "Rh", "Rh", "Rh", "Rh", "Rh", "Rh", "Rh", "Rh", "Rh", "Rh", "Rh", "Rh", "Rh", "Rh", "Rh", "Rh", "Rh", "Rh", "Rh", "Rh", "Rh", "Rh", "Rh", "Rh", "Rh", "Rh", "Rh", "Rh", "Rh", "Rh", "Rh", "Rh", "Rh", "Rh", "Rh", "Rh", "Rh", "Rh", "Rh", "Rh", "Rh", "Rh", "Rh", "Rh", "Rh", "Rh", "Rh", "Rh", "Rh", "Cu", "Rh", "Rh", "Rh", "Rh", "Rh", "Rh", "Rh", "Rh", "Rh", "Rh", "Rh", "Rh", "Rh", "Rh", "Rh", "Rh", "Rh", "Rh", "Rh", "Rh", "Rh", "Rh", "Rh", "Rh", "Rh", "Rh", "Rh", "Rh", "Rh", "Rh", "Rh"], "cell": [[8.060381, 0.0, 0.0], [0.0, 8.060381, 0.0], [0.0, 0.0, 20.782022]], "positions": [[3.353699, 7.582953, 16.051272], [4.702941, 1.861229, 16.633185], [3.354826, 4.054191, 17.30005], [4.702941, 6.289167, 17.961401], [3.354949, 0.487429, 18.551211], [4.702941, 2.708941, 19.186025], [3.359817, 4.932581, 19.845033], [4.702941, 7.207895, 20.448338], [0.672751, 1.375726, 0.327013], [2.017296, 3.590531, 0.958509], [0.672751, 5.838535, 1.546008], [2.017507, 0.02534, 2.204111], [0.672751, 2.210943, 2.872696], [2.016418, 4.550092, 3.469433], [0.672751, 6.708879, 4.016922], [2.015645, 2.665889, 5.106292], [1.981344, 5.447252, 15.498814], [3.356302, 1.397294, 14.412894], [2.016494, 3.553691, 13.862315], [3.353561, 5.887264, 13.282142], [2.013223, 8.072901, 12.606752], [3.360766, 2.261039, 11.941177], [2.018506, 4.509475, 11.345877], [3.35912, 6.730221, 10.71768], [2.015011, 0.89269, 10.070264], [3.359982, 3.166916, 9.455417], [2.016203, 5.390002, 8.805786], [3.35948, 7.608088, 8.171993], [2.016118, 1.798529, 7.582655], [3.359981, 4.044961, 6.922229], [2.016225, 6.227701, 6.242312], [3.359399, 0.510809, 5.667588], [6.052184, 7.582953, 16.051272], [7.384223, 1.873568, 16.633409], [6.051056, 4.054191, 17.30005], [7.393783, 6.299713, 17.974969], [6.050934, 0.487429, 18.551211], [7.390984, 2.710133, 19.190896], [6.046065, 4.932581, 19.845033], [7.391448, 7.210263, 20.452222], [3.359696, 1.371248, 0.316742], [4.702941, 3.595711, 0.943219], [3.359296, 5.839154, 1.547341], [4.702941, 0.026443, 2.200917], [3.361316, 2.209331, 2.878606], [4.702941, 4.547619, 3.465101], [3.360376, 6.708159, 4.016759], [4.702941, 2.666701, 5.106326], [4.702941, 5.431937, 15.498226], [6.04958, 1.397294, 14.412894], [4.702941, 3.553188, 13.859346], [6.052322, 5.887264, 13.282142], [4.702941, 8.073163, 12.60165], [6.045116, 2.261039, 11.941177], [4.702941, 4.511634, 11.351216], [6.046762, 6.730221, 10.71768], [4.702941, 0.891233, 10.067868], [6.045901, 3.166916, 9.455417], [4.702941, 5.390317, 8.80726], [6.046403, 7.608088, 8.171993], [4.702941, 1.797773, 7.581308], [6.045902, 4.044961, 6.922229], [4.702941, 6.228951, 6.243768], [6.046484, 0.510809, 5.667588], [0.672751, 7.619311, 16.083445], [2.021659, 1.873568, 16.633409], [0.672751, 4.064422, 17.313542], [2.0121, 6.299713, 17.974969], [0.672751, 0.491058, 18.564919], [2.014899, 2.710133, 19.190896], [0.672751, 4.932385, 19.842643], [2.014434, 7.210263, 20.452222], [6.046186, 1.371248, 0.316742], [7.388586, 3.590531, 0.958509], [6.046587, 5.839154, 1.547341], [7.388376, 0.02534, 2.204111], [6.044566, 2.209331, 2.878606], [7.389465, 4.550092, 3.469433], [6.045507, 6.708159, 4.016759], [7.390237, 2.665889, 5.106292], [7.424539, 5.447252, 15.498814], [0.672751, 1.39652, 14.430381], [7.389389, 3.553691, 13.862315], [0.672751, 5.878273, 13.254447], [7.392659, 8.072901, 12.606752], [0.672751, 2.26633, 11.95227], [7.387377, 4.509475, 11.345877], [0.672751, 6.731507, 10.713599], [7.390872, 0.89269, 10.070264], [0.672751, 3.165661, 9.458992], [7.389679, 5.390002, 8.805786], [0.672751, 7.608249, 8.17068], [7.389765, 1.798529, 7.582655], [0.672751, 4.043821, 6.922748], [7.389658, 6.227701, 6.242312], [0.672751, 0.510718, 5.66816]]}, "relaxed_by_dft_angstrom": {"symbols": ["Rh", "Rh", "Rh", "Rh", "Rh", "Rh", "Rh", "Rh", "Rh", "Rh", "Rh", "Rh", "Rh", "Rh", "Rh", "Rh", "Rh", "Rh", "Rh", "Rh", "Rh", "Rh", "Rh", "Rh", "Rh", "Rh", "Rh", "Rh", "Rh", "Rh", "Rh", "Rh", "Rh", "Rh", "Rh", "Rh", "Rh", "Rh", "Rh", "Rh", "Rh", "Rh", "Rh", "Rh", "Rh", "Rh", "Rh", "Rh", "Rh", "Rh", "Rh", "Rh", "Rh", "Rh", "Rh", "Rh", "Rh", "Rh", "Rh", "Rh", "Rh", "Rh", "Rh", "Rh", "Cu", "Rh", "Rh", "Rh", "Rh", "Rh", "Rh", "Rh", "Rh", "Rh", "Rh", "Rh", "Rh", "Rh", "Rh", "Rh", "Rh", "Rh", "Rh", "Rh", "Rh", "Rh", "Rh", "Rh", "Rh", "Rh", "Rh", "Rh", "Rh", "Rh", "Rh", "Rh"], "cell": [[8.060381, 0.0, 0.0], [0.0, 8.060381, 0.0], [0.0, 0.0, 20.782022]], "positions": [[3.353459, 7.583615, 16.05064], [4.702941, 1.862187, 16.629137], [3.353993, 4.052482, 17.298139], [4.702941, 6.287071, 17.959444], [3.353263, 0.483701, 18.553446], [4.702941, 2.705395, 19.183071], [3.361039, 4.932141, 19.841444], [4.702941, 7.2052, 20.448965], [0.672751, 1.376056, 0.328791], [2.01721, 3.589347, 0.95751], [0.672751, 5.83919, 1.543445], [2.017502, 0.02534, 2.20629], [0.672751, 2.210888, 2.874643], [2.0154, 4.548633, 3.46305], [0.672751, 6.70579, 4.017297], [2.016147, 2.670359, 5.107373], [1.974098, 5.457852, 15.494791], [3.360731, 1.399984, 14.410283], [2.021744, 3.554851, 13.863727], [3.353612, 5.887559, 13.281061], [2.012983, 8.07266, 12.608921], [3.362458, 2.260522, 11.93708], [2.019446, 4.509052, 11.344909], [3.359403, 6.731772, 10.717847], [2.012601, 0.894372, 10.071663], [3.360607, 3.16741, 9.455187], [2.016023, 5.392057, 8.806144], [3.358975, 7.61015, 8.171408], [2.015747, 1.799984, 7.583295], [3.360044, 4.048393, 6.922817], [2.015617, 6.230759, 6.24397], [3.359574, 0.513131, 5.664557], [6.052424, 7.583615, 16.05064], [7.386522, 1.861842, 16.631419], [6.051889, 4.052482, 17.298139], [7.392455, 6.297777, 17.974909], [6.05262, 0.483701, 18.553446], [7.390043, 2.709423, 19.190159], [6.044844, 4.932141, 19.841444], [7.391827, 7.207677, 20.453968], [3.360287, 1.369569, 0.316676], [4.702941, 3.593119, 0.942552], [3.360109, 5.838439, 1.547452], [4.702941, 0.027211, 2.202886], [3.36186, 2.209452, 2.881144], [4.702941, 4.544957, 3.46354], [3.360041, 6.704738, 4.017497], [4.702941, 2.670225, 5.109088], [4.702941, 5.433868, 15.495895], [6.045152, 1.399984, 14.410283], [4.702941, 3.553768, 13.858368], [6.05227, 5.887559, 13.281061], [4.702941, 8.071118, 12.602235], [6.043425, 2.260522, 11.93708], [4.702941, 4.512133, 11.350964], [6.046479, 6.731772, 10.717847], [4.702941, 0.891314, 10.067286], [6.045275, 3.16741, 9.455187], [4.702941, 5.3923, 8.807906], [6.046907, 7.61015, 8.171408], [4.702941, 1.797674, 7.580752], [6.045838, 4.048393, 6.922817], [4.702941, 6.232115, 6.244088], [6.046308, 0.513131, 5.664557], [0.672751, 7.620386, 16.108552], [2.01936, 1.861842, 16.631419], [0.672751, 4.056792, 17.306012], [2.013428, 6.297777, 17.974909], [0.672751, 0.490209, 18.569279], [2.01584, 2.709423, 19.190159], [0.672751, 4.929517, 19.840213], [2.014056, 7.207677, 20.453968], [6.045596, 1.369569, 0.316676], [7.388673, 3.589347, 0.95751], [6.045773, 5.838439, 1.547452], [7.38838, 0.02534, 2.20629], [6.044022, 2.209452, 2.881144], [7.390482, 4.548633, 3.46305], [6.045842, 6.704738, 4.017497], [7.389736, 2.670359, 5.107373], [7.431785, 5.457852, 15.494791], [0.672751, 1.391068, 14.436412], [7.384139, 3.554851, 13.863727], [0.672751, 5.874642, 13.250153], [7.3929, 8.07266, 12.608921], [0.672751, 2.270221, 11.964582], [7.386437, 4.509052, 11.344909], [0.672751, 6.731665, 10.714235], [7.393282, 0.894372, 10.071663], [0.672751, 3.166253, 9.460443], [7.38986, 5.392057, 8.806144], [0.672751, 7.610378, 8.171862], [7.390135, 1.799984, 7.583295], [0.672751, 4.047147, 6.923071], [7.390265, 6.230759, 6.24397], [0.672751, 0.513117, 5.666395]]}}, {"cell": "Σ9(221) tilt boundary with one Cu", "site": "in place of one Rh, 0.0 Å from site 1, with like sites only 2.69 Å apart, 10 neighbours at 2.47–2.69 Å and the next at 3.66", "energy_from_the_grain_eV": -0.076, "k_mesh": [4, 4, 2], "energy_eV": -616072.1101271061, "stress_GPa": [[0.6274, -0.0, 0.0], [-0.0, -0.1967, 0.1606], [0.0, 0.1606, -0.0578]], "total_site_moment_bohr_magnetons": 0.0, "start_made_by": "relaxation in the learned potential PET-OMat", "start_angstrom": {"symbols": ["Rh", "Rh", "Rh", "Rh", "Rh", "Rh", "Rh", "Rh", "Rh", "Rh", "Rh", "Rh", "Rh", "Rh", "Rh", "Rh", "Cu", "Rh", "Rh", "Rh", "Rh", "Rh", "Rh", "Rh", "Rh", "Rh", "Rh", "Rh", "Rh", "Rh", "Rh", "Rh", "Rh", "Rh", "Rh", "Rh", "Rh", "Rh", "Rh", "Rh", "Rh", "Rh", "Rh", "Rh", "Rh", "Rh", "Rh", "Rh", "Rh", "Rh", "Rh", "Rh", "Rh", "Rh", "Rh", "Rh", "Rh", "Rh", "Rh", "Rh", "Rh", "Rh", "Rh", "Rh", "Rh", "Rh", "Rh", "Rh", "Rh", "Rh", "Rh", "Rh", "Rh", "Rh", "Rh", "Rh", "Rh", "Rh", "Rh", "Rh", "Rh", "Rh", "Rh", "Rh", "Rh", "Rh", "Rh", "Rh", "Rh", "Rh", "Rh", "Rh", "Rh", "Rh", "Rh", "Rh"], "cell": [[8.060381, 0.0, 0.0], [0.0, 8.060381, 0.0], [0.0, 0.0, 20.782022]], "positions": [[3.354131, 7.566477, 16.038051], [4.700804, 1.853148, 16.634015], [3.361284, 4.052229, 17.308668], [4.69822, 6.291819, 17.959627], [3.356538, 0.480728, 18.549026], [4.69803, 2.704621, 19.191408], [3.359343, 4.922419, 19.837705], [4.70282, 7.199996, 20.448735], [0.671815, 1.364682, 0.318971], [2.016147, 3.582528, 0.953259], [0.671881, 5.831461, 1.544291], [2.016147, 0.015084, 2.188209], [0.67303, 2.202009, 2.880787], [2.016147, 4.546882, 3.464217], [0.673393, 6.707346, 4.017435], [2.016147, 2.671705, 5.108517], [2.016147, 5.394102, 15.517397], [3.360563, 1.396358, 14.409893], [2.016147, 3.559138, 13.866548], [3.346138, 5.904889, 13.306262], [2.016147, 8.081305, 12.60126], [3.357166, 2.272243, 11.94542], [2.016147, 4.531859, 11.381775], [3.361214, 6.739738, 10.718519], [2.016147, 0.902956, 10.068973], [3.357621, 3.180323, 9.46082], [2.016147, 5.398287, 8.812304], [3.359498, 7.616707, 8.17679], [2.016147, 1.807391, 7.584044], [3.358886, 4.052106, 6.925152], [2.016147, 6.235511, 6.245012], [3.359561, 0.515204, 5.668805], [6.046338, 7.579824, 16.044115], [7.391872, 1.853148, 16.634015], [6.046338, 4.023433, 17.297791], [7.394456, 6.291819, 17.959627], [6.046338, 0.480598, 18.554063], [7.394646, 2.704621, 19.191408], [6.046338, 4.923889, 19.838197], [7.389856, 7.199996, 20.448735], [3.36048, 1.364682, 0.318971], [4.702622, 3.582068, 0.956463], [3.360414, 5.831461, 1.544291], [4.704254, 0.020824, 2.199637], [3.359265, 2.202009, 2.880787], [4.702741, 4.547037, 3.463893], [3.358902, 6.707346, 4.017435], [4.702818, 2.672692, 5.109117], [4.714298, 5.425267, 15.503636], [6.046338, 1.402456, 14.411196], [4.69974, 3.560575, 13.855517], [6.046338, 5.904454, 13.274098], [4.704914, 8.08267, 12.600257], [6.046338, 2.276023, 11.943689], [4.702459, 4.526582, 11.356657], [6.046338, 6.74098, 10.712338], [4.700901, 0.906278, 10.073297], [6.046338, 3.181541, 9.461998], [4.702049, 5.399051, 8.807673], [6.046338, 7.617215, 8.172701], [4.703553, 1.807787, 7.585524], [6.046338, 4.052331, 6.924118], [4.702564, 6.236091, 6.244697], [6.046338, 0.516284, 5.668704], [0.678164, 7.566477, 16.038051], [2.016147, 1.862697, 16.625256], [0.671011, 4.052229, 17.308668], [2.016147, 6.30027, 17.970688], [0.675757, 0.480728, 18.549026], [2.016147, 2.700555, 19.186229], [0.672952, 4.922419, 19.837705], [2.016147, 7.198557, 20.446444], [6.046338, 1.369941, 0.303879], [7.390054, 3.582068, 0.956463], [6.046338, 5.832415, 1.542863], [7.388422, 0.020824, 2.199637], [6.046338, 2.20293, 2.87977], [7.389935, 4.547037, 3.463893], [6.046338, 6.707072, 4.015991], [7.389857, 2.672692, 5.109117], [7.378378, 5.425267, 15.503636], [0.671731, 1.396358, 14.409893], [7.392936, 3.560575, 13.855517], [0.686157, 5.904889, 13.306262], [7.387762, 8.08267, 12.600257], [0.675129, 2.272243, 11.94542], [7.390217, 4.526582, 11.356657], [0.671081, 6.739738, 10.718519], [7.391775, 0.906278, 10.073297], [0.674674, 3.180323, 9.46082], [7.390627, 5.399051, 8.807673], [0.672797, 7.616707, 8.17679], [7.389123, 1.807787, 7.585524], [0.673409, 4.052106, 6.925152], [7.390112, 6.236091, 6.244697], [0.672734, 0.515204, 5.668805]]}, "relaxed_by_dft_angstrom": {"symbols": ["Rh", "Rh", "Rh", "Rh", "Rh", "Rh", "Rh", "Rh", "Rh", "Rh", "Rh", "Rh", "Rh", "Rh", "Rh", "Rh", "Cu", "Rh", "Rh", "Rh", "Rh", "Rh", "Rh", "Rh", "Rh", "Rh", "Rh", "Rh", "Rh", "Rh", "Rh", "Rh", "Rh", "Rh", "Rh", "Rh", "Rh", "Rh", "Rh", "Rh", "Rh", "Rh", "Rh", "Rh", "Rh", "Rh", "Rh", "Rh", "Rh", "Rh", "Rh", "Rh", "Rh", "Rh", "Rh", "Rh", "Rh", "Rh", "Rh", "Rh", "Rh", "Rh", "Rh", "Rh", "Rh", "Rh", "Rh", "Rh", "Rh", "Rh", "Rh", "Rh", "Rh", "Rh", "Rh", "Rh", "Rh", "Rh", "Rh", "Rh", "Rh", "Rh", "Rh", "Rh", "Rh", "Rh", "Rh", "Rh", "Rh", "Rh", "Rh", "Rh", "Rh", "Rh", "Rh", "Rh"], "cell": [[8.060381, 0.0, 0.0], [0.0, 8.060381, 0.0], [0.0, 0.0, 20.782022]], "positions": [[3.36047, 7.570114, 16.041298], [4.703223, 1.849449, 16.632894], [3.359005, 4.04769, 17.301698], [4.697723, 6.288457, 17.95875], [3.356768, 0.480076, 18.550092], [4.699272, 2.702009, 19.191594], [3.359926, 4.920465, 19.833494], [4.703098, 7.19882, 20.448947], [0.67197, 1.362919, 0.318323], [2.016147, 3.581077, 0.948401], [0.671637, 5.8296, 1.541815], [2.016147, 0.014438, 2.19131], [0.673442, 2.199608, 2.882462], [2.016147, 4.54273, 3.457304], [0.674659, 6.703668, 4.017913], [2.016147, 2.676269, 5.110888], [2.016147, 5.409352, 15.520062], [3.359843, 1.400598, 14.409186], [2.016147, 3.566846, 13.873856], [3.340313, 5.905544, 13.30492], [2.016147, 8.0814, 12.60613], [3.36033, 2.274224, 11.948065], [2.016147, 4.529979, 11.377237], [3.361252, 6.740796, 10.721031], [2.016147, 0.906115, 10.074414], [3.357403, 3.181712, 9.461136], [2.016147, 5.399666, 8.814548], [3.359074, 7.618164, 8.175278], [2.016147, 1.806878, 7.586324], [3.359225, 4.056528, 6.924992], [2.016147, 6.240078, 6.247156], [3.358963, 0.517691, 5.666553], [6.046338, 7.571374, 16.035858], [7.389453, 1.849449, 16.632894], [6.046338, 4.026132, 17.30265], [7.394953, 6.288457, 17.95875], [6.046338, 0.477884, 18.55089], [7.393403, 2.702009, 19.191594], [6.046338, 4.924126, 19.838516], [7.389578, 7.19882, 20.448947], [3.360325, 1.362919, 0.318323], [4.701668, 3.58087, 0.95765], [3.360658, 5.8296, 1.541815], [4.704922, 0.01957, 2.199096], [3.358853, 2.199608, 2.882462], [4.702371, 4.544465, 3.460926], [3.357636, 6.703668, 4.017913], [4.702949, 2.675795, 5.110587], [4.703084, 5.41956, 15.50308], [6.046338, 1.404043, 14.413255], [4.703771, 3.55921, 13.851284], [6.046338, 5.906053, 13.285295], [4.704316, 8.08211, 12.602442], [6.046338, 2.275739, 11.943484], [4.703477, 4.528491, 11.356702], [6.046338, 6.742264, 10.718717], [4.698859, 0.906774, 10.07349], [6.046338, 3.181382, 9.462375], [4.701914, 5.401267, 8.809245], [6.046338, 7.61997, 8.174944], [4.703944, 1.809508, 7.58597], [6.046338, 4.056815, 6.924993], [4.702705, 6.238521, 6.244686], [6.046338, 0.518084, 5.667387], [0.671825, 7.570114, 16.041298], [2.016147, 1.857545, 16.62816], [0.67329, 4.04769, 17.301698], [2.016147, 6.29899, 17.960646], [0.675526, 0.480076, 18.550092], [2.016147, 2.69742, 19.18289], [0.672369, 4.920465, 19.833494], [2.016147, 7.196423, 20.44671], [6.046338, 1.368473, 0.302935], [7.391008, 3.58087, 0.95765], [6.046338, 5.830604, 1.543013], [7.387754, 0.01957, 2.199096], [6.046338, 2.201365, 2.881256], [7.390304, 4.544465, 3.460926], [6.046338, 6.705, 4.016336], [7.389727, 2.675795, 5.110587], [7.389592, 5.41956, 15.50308], [0.672452, 1.400598, 14.409186], [7.388905, 3.55921, 13.851284], [0.691982, 5.905544, 13.30492], [7.38836, 8.08211, 12.602442], [0.671965, 2.274224, 11.948065], [7.389199, 4.528491, 11.356702], [0.671043, 6.740796, 10.721031], [7.393817, 0.906774, 10.07349], [0.674892, 3.181712, 9.461136], [7.390762, 5.401267, 8.809245], [0.673221, 7.618164, 8.175278], [7.388732, 1.809508, 7.58597], [0.67307, 4.056528, 6.924992], [7.38997, 6.238521, 6.244686], [0.673332, 0.517691, 5.666553]]}}, {"cell": "Σ9(221) tilt boundary with one Cu", "site": "in place of one Rh, 0.0 Å from site 4, with like sites only 2.69 Å apart, 11 neighbours at 2.62–2.70 Å and the next at 3.73", "energy_from_the_grain_eV": -0.047, "k_mesh": [4, 4, 2], "energy_eV": -616072.0847827202, "stress_GPa": [[0.5281, -0.0, 0.0], [-0.0, -0.1324, -0.0005], [0.0, -0.0005, -0.3755]], "total_site_moment_bohr_magnetons": 0.0, "start_made_by": "relaxation in the learned potential PET-OMat", "start_angstrom": {"symbols": ["Rh", "Rh", "Rh", "Rh", "Rh", "Rh", "Rh", "Rh", "Rh", "Rh", "Rh", "Rh", "Rh", "Rh", "Rh", "Rh", "Rh", "Rh", "Rh", "Rh", "Rh", "Rh", "Rh", "Rh", "Rh", "Rh", "Rh", "Rh", "Rh", "Rh", "Rh", "Rh", "Rh", "Rh", "Rh", "Rh", "Rh", "Rh", "Rh", "Rh", "Rh", "Rh", "Rh", "Rh", "Rh", "Rh", "Rh", "Rh", "Rh", "Rh", "Rh", "Rh", "Rh", "Rh", "Rh", "Rh", "Rh", "Rh", "Rh", "Rh", "Rh", "Rh", "Rh", "Rh", "Rh", "Rh", "Cu", "Rh", "Rh", "Rh", "Rh", "Rh", "Rh", "Rh", "Rh", "Rh", "Rh", "Rh", "Rh", "Rh", "Rh", "Rh", "Rh", "Rh", "Rh", "Rh", "Rh", "Rh", "Rh", "Rh", "Rh", "Rh", "Rh", "Rh", "Rh", "Rh"], "cell": [[8.060381, 0.0, 0.0], [0.0, 8.060381, 0.0], [0.0, 0.0, 20.782022]], "positions": [[3.355693, 7.591728, 16.060979], [4.702941, 1.877099, 16.629302], [3.372702, 4.057648, 17.310993], [4.702941, 6.301762, 17.970996], [3.355493, 0.493171, 18.55932], [4.702941, 2.698735, 19.188436], [3.355759, 4.931589, 19.839406], [4.702941, 7.210138, 20.451162], [0.672751, 1.376056, 0.316345], [2.014453, 3.593873, 0.954111], [0.672751, 5.843533, 1.554658], [2.017204, 0.032436, 2.205587], [0.672751, 2.215728, 2.877045], [2.017787, 4.552347, 3.471834], [0.672751, 6.710435, 4.013453], [2.015778, 2.667241, 5.107434], [2.014018, 5.434873, 15.50251], [3.361103, 1.389506, 14.409037], [2.014863, 3.545325, 13.870922], [3.353863, 5.88229, 13.273213], [2.016074, 8.070938, 12.598893], [3.359565, 2.259919, 11.942683], [2.01522, 4.505977, 11.351111], [3.359477, 6.726829, 10.715409], [2.016213, 0.890401, 10.06706], [3.360021, 3.166604, 9.457558], [2.01591, 5.388535, 8.805789], [3.359511, 7.606781, 8.170252], [2.016159, 1.7975, 7.582034], [3.35975, 4.044277, 6.923042], [2.016261, 6.22723, 6.240354], [3.359761, 0.512068, 5.666673], [6.050189, 7.591728, 16.060979], [7.392512, 1.864248, 16.637119], [6.03318, 4.057648, 17.310993], [7.392839, 6.297513, 17.976167], [6.050389, 0.493171, 18.55932], [7.394165, 2.724933, 19.186926], [6.050123, 4.931589, 19.839406], [7.392281, 7.211195, 20.454963], [3.354326, 1.379351, 0.315774], [4.702941, 3.591842, 0.954588], [3.35913, 5.839944, 1.545593], [4.702941, 0.034776, 2.187384], [3.359549, 2.212944, 2.881408], [4.702941, 4.552982, 3.467047], [3.361709, 6.713357, 4.014036], [4.702941, 2.668469, 5.107235], [4.702941, 5.450135, 15.499418], [6.044779, 1.389506, 14.409037], [4.702941, 3.552196, 13.869912], [6.052019, 5.88229, 13.273213], [4.702941, 8.069903, 12.596768], [6.046317, 2.259919, 11.942683], [4.702941, 4.511101, 11.356659], [6.046405, 6.726829, 10.715409], [4.702941, 0.89035, 10.066499], [6.045861, 3.166604, 9.457558], [4.702941, 5.388668, 8.806525], [6.046371, 7.606781, 8.170252], [4.702941, 1.798026, 7.582426], [6.046132, 4.044277, 6.923042], [4.702941, 6.227037, 6.240377], [6.046121, 0.512068, 5.666673], [0.672751, 7.57796, 16.064514], [2.01337, 1.864248, 16.637119], [0.672751, 4.051582, 17.285156], [2.013043, 6.297513, 17.976167], [0.672751, 0.502416, 18.558563], [2.011717, 2.724933, 19.186926], [0.672751, 4.93844, 19.84606], [2.013601, 7.211195, 20.454963], [6.051556, 1.379351, 0.315774], [7.391429, 3.593873, 0.954111], [6.046752, 5.839944, 1.545593], [7.388678, 0.032436, 2.205587], [6.046333, 2.212944, 2.881408], [7.388095, 4.552347, 3.471834], [6.044174, 6.713357, 4.014036], [7.390104, 2.667241, 5.107434], [7.391864, 5.434873, 15.50251], [0.672751, 1.383089, 14.415959], [7.391019, 3.545325, 13.870922], [0.672751, 5.88362, 13.277315], [7.389808, 8.070938, 12.598893], [0.672751, 2.25885, 11.945639], [7.390662, 4.505977, 11.351111], [0.672751, 6.726552, 10.715142], [7.389669, 0.890401, 10.06706], [0.672751, 3.165295, 9.457129], [7.389972, 5.388535, 8.805789], [0.672751, 7.606296, 8.170872], [7.389723, 1.7975, 7.582034], [0.672751, 4.043865, 6.922925], [7.389621, 6.22723, 6.240354], [0.672751, 0.510969, 5.667228]]}, "relaxed_by_dft_angstrom": {"symbols": ["Rh", "Rh", "Rh", "Rh", "Rh", "Rh", "Rh", "Rh", "Rh", "Rh", "Rh", "Rh", "Rh", "Rh", "Rh", "Rh", "Rh", "Rh", "Rh", "Rh", "Rh", "Rh", "Rh", "Rh", "Rh", "Rh", "Rh", "Rh", "Rh", "Rh", "Rh", "Rh", "Rh", "Rh", "Rh", "Rh", "Rh", "Rh", "Rh", "Rh", "Rh", "Rh", "Rh", "Rh", "Rh", "Rh", "Rh", "Rh", "Rh", "Rh", "Rh", "Rh", "Rh", "Rh", "Rh", "Rh", "Rh", "Rh", "Rh", "Rh", "Rh", "Rh", "Rh", "Rh", "Rh", "Rh", "Cu", "Rh", "Rh", "Rh", "Rh", "Rh", "Rh", "Rh", "Rh", "Rh", "Rh", "Rh", "Rh", "Rh", "Rh", "Rh", "Rh", "Rh", "Rh", "Rh", "Rh", "Rh", "Rh", "Rh", "Rh", "Rh", "Rh", "Rh", "Rh", "Rh"], "cell": [[8.060381, 0.0, 0.0], [0.0, 8.060381, 0.0], [0.0, 0.0, 20.782022]], "positions": [[3.355038, 7.587786, 16.05512], [4.702941, 1.873479, 16.62718], [3.373055, 4.052928, 17.314039], [4.702941, 6.299444, 17.964458], [3.356326, 0.488569, 18.558193], [4.702941, 2.689602, 19.185886], [3.355897, 4.929083, 19.837849], [4.702941, 7.20645, 20.45074], [0.672751, 1.372732, 0.318675], [2.01316, 3.593046, 0.953567], [0.672751, 5.8433, 1.560439], [2.017461, 0.032774, 2.206498], [0.672751, 2.220489, 2.876572], [2.018887, 4.552692, 3.472537], [0.672751, 6.711266, 4.013808], [2.016006, 2.668352, 5.108834], [2.009051, 5.418378, 15.509468], [3.358659, 1.398733, 14.411007], [2.017021, 3.55039, 13.856672], [3.35171, 5.888527, 13.281927], [2.016659, 8.07454, 12.601659], [3.361029, 2.260184, 11.939155], [2.01556, 4.509279, 11.351376], [3.358705, 6.729416, 10.718974], [2.016657, 0.890808, 10.066575], [3.360422, 3.168892, 9.457233], [2.016322, 5.39013, 8.806602], [3.358597, 7.607209, 8.17029], [2.015768, 1.79802, 7.583078], [3.359512, 4.046314, 6.92421], [2.016811, 6.226081, 6.237076], [3.359804, 0.513529, 5.667084], [6.050844, 7.587786, 16.05512], [7.398625, 1.864042, 16.638089], [6.032827, 4.052928, 17.314039], [7.393723, 6.293963, 17.972758], [6.049556, 0.488569, 18.558193], [7.396673, 2.724113, 19.181539], [6.049986, 4.929083, 19.837849], [7.393331, 7.208547, 20.453938], [3.354488, 1.375481, 0.316285], [4.702941, 3.590662, 0.952821], [3.359694, 5.838746, 1.5448], [4.702941, 0.037065, 2.188897], [3.358699, 2.214962, 2.881683], [4.702941, 4.552672, 3.464984], [3.363531, 6.713977, 4.01347], [4.702941, 2.671811, 5.108686], [4.702941, 5.440833, 15.501353], [6.047223, 1.398733, 14.411007], [4.702941, 3.551895, 13.864654], [6.054172, 5.888527, 13.281927], [4.702941, 8.071716, 12.601775], [6.044854, 2.260184, 11.939155], [4.702941, 4.515575, 11.359859], [6.047177, 6.729416, 10.718974], [4.702941, 0.889231, 10.06617], [6.04546, 3.168892, 9.457233], [4.702941, 5.390681, 8.809349], [6.047285, 7.607209, 8.17029], [4.702941, 1.798721, 7.583452], [6.04637, 4.046314, 6.92421], [4.702941, 6.227714, 6.24099], [6.046079, 0.513529, 5.667084], [0.672751, 7.570509, 16.049989], [2.007257, 1.864042, 16.638089], [0.672751, 4.050586, 17.298319], [2.012159, 6.293963, 17.972758], [0.672751, 0.500479, 18.555651], [2.009209, 2.724113, 19.181539], [0.672751, 4.939304, 19.84476], [2.012551, 7.208547, 20.453938], [6.051394, 1.375481, 0.316285], [7.392722, 3.593046, 0.953567], [6.046188, 5.838746, 1.5448], [7.388421, 0.032774, 2.206498], [6.047183, 2.214962, 2.881683], [7.386995, 4.552692, 3.472537], [6.042351, 6.713977, 4.01347], [7.389876, 2.668352, 5.108834], [7.396831, 5.418378, 15.509468], [0.672751, 1.396814, 14.417137], [7.388861, 3.55039, 13.856672], [0.672751, 5.893575, 13.286413], [7.389223, 8.07454, 12.601659], [0.672751, 2.258504, 11.943802], [7.390322, 4.509279, 11.351376], [0.672751, 6.727959, 10.717809], [7.389225, 0.890808, 10.066575], [0.672751, 3.166609, 9.457499], [7.38956, 5.39013, 8.806602], [0.672751, 7.605859, 8.172506], [7.390114, 1.79802, 7.583078], [0.672751, 4.04606, 6.923355], [7.389071, 6.226081, 6.237076], [0.672751, 0.512461, 5.66796]]}}, {"cell": "clean Σ5(100) twist boundary", "k_mesh": [4, 4, 2], "energy_eV": -641516.1895458375, "stress_GPa": [[0.8023, 0.0, -0.0], [0.0, 0.8023, -0.0], [-0.0, -0.0, -0.1472]], "total_site_moment_bohr_magnetons": 0.0, "start_made_by": "relaxation in the learned potential PET-OMat", "start_angstrom": {"symbols": ["Rh", "Rh", "Rh", "Rh", "Rh", "Rh", "Rh", "Rh", "Rh", "Rh", "Rh", "Rh", "Rh", "Rh", "Rh", "Rh", "Rh", "Rh", "Rh", "Rh", "Rh", "Rh", "Rh", "Rh", "Rh", "Rh", "Rh", "Rh", "Rh", "Rh", "Rh", "Rh", "Rh", "Rh", "Rh", "Rh", "Rh", "Rh", "Rh", "Rh", "Rh", "Rh", "Rh", "Rh", "Rh", "Rh", "Rh", "Rh", "Rh", "Rh", "Rh", "Rh", "Rh", "Rh", "Rh", "Rh", "Rh", "Rh", "Rh", "Rh", "Rh", "Rh", "Rh", "Rh", "Rh", "Rh", "Rh", "Rh", "Rh", "Rh", "Rh", "Rh", "Rh", "Rh", "Rh", "Rh", "Rh", "Rh", "Rh", "Rh", "Rh", "Rh", "Rh", "Rh", "Rh", "Rh", "Rh", "Rh", "Rh", "Rh", "Rh", "Rh", "Rh", "Rh", "Rh", "Rh", "Rh", "Rh", "Rh", "Rh"], "cell": [[8.060381, -2.686794, 0.0], [2.686794, 8.060381, 0.0], [0.0, 0.0, 19.503282]], "positions": [[8.083359, 2.701958, 15.791338], [2.668111, 2.695696, 15.791338], [2.692072, 5.36479, 15.791338], [8.062528, -2.67476, 15.519738], [8.059397, 0.032864, 15.791338], [9.422802, 4.045449, 17.599945], [4.035563, 4.025347, 17.599945], [6.715907, 1.372307, 17.599945], [1.328668, 1.352205, 17.599945], [1.345544, 4.042224, 17.627482], [0.002148, 0.012033, 0.010569], [8.048191, 0.004111, 0.010569], [8.054606, 2.713164, 0.010569], [2.696864, 2.68449, 0.010569], [2.703279, 5.393543, 0.010569], [1.328668, 1.352205, 1.924476], [1.345544, 4.042224, 1.896938], [9.422802, 4.045449, 1.924476], [4.035563, 4.025347, 1.924476], [6.715907, 1.372307, 1.924476], [2.668111, 2.695696, 3.733082], [2.692072, 5.36479, 3.733082], [5.375735, 2.698827, 4.004682], [8.059397, 0.032864, 3.733082], [8.083359, 2.701958, 3.733082], [2.972624, 6.206444, 13.484723], [7.778846, -0.80879, 13.484723], [7.241705, 2.98251, 13.484723], [9.405925, 1.35543, 13.756323], [3.509765, 2.415144, 13.484723], [7.537876, 1.098317, 11.676117], [1.602657, 2.174174, 11.676117], [9.148812, 3.22348, 11.676117], [3.213594, 4.299337, 11.676117], [5.375735, 2.698827, 11.64858], [9.405925, 1.35543, 9.76221], [3.480039, 2.423431, 9.76221], [2.964337, 6.176718, 9.76221], [7.787133, -0.779064, 9.76221], [7.271431, 2.974223, 9.76221], [3.213594, 4.299337, 7.848304], [8.062528, -2.67476, 7.875841], [7.537876, 1.098317, 7.848304], [1.602657, 2.174174, 7.848304], [9.148812, 3.22348, 7.848304], [7.778846, -0.80879, 6.039697], [7.241705, 2.98251, 6.039697], [9.405925, 1.35543, 5.768097], [3.509765, 2.415144, 6.039697], [2.972624, 6.206444, 6.039697], [2.709772, 0.015165, 15.791338], [8.041698, 5.382489, 15.791338], [5.378866, -0.008797, 15.791338], [5.375735, 2.698827, 15.519738], [5.372603, 5.406451, 15.791338], [4.049214, 1.358655, 17.599945], [6.722357, -1.34824, 17.599945], [4.029113, 6.745894, 17.599945], [6.702255, 4.038999, 17.599945], [4.032338, -1.331364, 17.627482], [5.375735, 2.698827, 0.010569], [5.361397, 5.377698, 0.010569], [2.681018, 0.026371, 0.010569], [8.070451, 5.371283, 0.010569], [5.390072, 0.019956, 0.010569], [6.702255, 4.038999, 1.924476], [4.032338, -1.331364, 1.896938], [4.049214, 1.358655, 1.924476], [6.722357, -1.34824, 1.924476], [4.029113, 6.745894, 1.924476], [8.041698, 5.382489, 3.733082], [5.378866, -0.008797, 3.733082], [8.062528, -2.67476, 4.004682], [5.372603, 5.406451, 3.733082], [2.709772, 0.015165, 3.733082], [5.659418, 0.832857, 13.484723], [5.092052, 4.564797, 13.484723], [1.868117, 0.295716, 13.484723], [4.032338, -1.331364, 13.756323], [8.883352, 5.101938, 13.484723], [4.851082, 6.471904, 11.676117], [6.976245, 4.860968, 11.676117], [3.775225, 0.536686, 11.676117], [5.900388, -1.07425, 11.676117], [8.062528, -2.67476, 11.64858], [4.032338, -1.331364, 9.76221], [8.853626, 5.110225, 9.76221], [5.65113, 0.803131, 9.76221], [5.100339, 4.594523, 9.76221], [1.897844, 0.287429, 9.76221], [5.900388, -1.07425, 7.848304], [5.375735, 2.698827, 7.875841], [4.851082, 6.471904, 7.848304], [6.976245, 4.860968, 7.848304], [3.775225, 0.536686, 7.848304], [5.092052, 4.564797, 6.039697], [1.868117, 0.295716, 6.039697], [4.032338, -1.331364, 5.768097], [8.883352, 5.101938, 6.039697], [5.659418, 0.832857, 6.039697]]}, "relaxed_by_dft_angstrom": {"symbols": ["Rh", "Rh", "Rh", "Rh", "Rh", "Rh", "Rh", "Rh", "Rh", "Rh", "Rh", "Rh", "Rh", "Rh", "Rh", "Rh", "Rh", "Rh", "Rh", "Rh", "Rh", "Rh", "Rh", "Rh", "Rh", "Rh", "Rh", "Rh", "Rh", "Rh", "Rh", "Rh", "Rh", "Rh", "Rh", "Rh", "Rh", "Rh", "Rh", "Rh", "Rh", "Rh", "Rh", "Rh", "Rh", "Rh", "Rh", "Rh", "Rh", "Rh", "Rh", "Rh", "Rh", "Rh", "Rh", "Rh", "Rh", "Rh", "Rh", "Rh", "Rh", "Rh", "Rh", "Rh", "Rh", "Rh", "Rh", "Rh", "Rh", "Rh", "Rh", "Rh", "Rh", "Rh", "Rh", "Rh", "Rh", "Rh", "Rh", "Rh", "Rh", "Rh", "Rh", "Rh", "Rh", "Rh", "Rh", "Rh", "Rh", "Rh", "Rh", "Rh", "Rh", "Rh", "Rh", "Rh", "Rh", "Rh", "Rh", "Rh"], "cell": [[8.060381, -2.686794, 0.0], [2.686794, 8.060381, 0.0], [0.0, 0.0, 19.503282]], "positions": [[8.09272, 2.694908, 15.78222], [2.65875, 2.702746, 15.78222], [2.685023, 5.35543, 15.78222], [8.062528, -2.674761, 15.528626], [8.066447, 0.042224, 15.78222], [9.417969, 4.045945, 17.601695], [4.03606, 4.030181, 17.601695], [6.71541, 1.367473, 17.601695], [1.333501, 1.351709, 17.601695], [1.345544, 4.042224, 17.639641], [0.002147, 0.012033, 0.010569], [8.04953, 7.3e-05, 0.010569], [8.050569, 2.711825, 0.010569], [2.700901, 2.685829, 0.010569], [2.701939, 5.397581, 0.010569], [1.333501, 1.351709, 1.922726], [1.345544, 4.042224, 1.884779], [9.417969, 4.045945, 1.922726], [4.03606, 4.030181, 1.922726], [6.71541, 1.367473, 1.922726], [2.65875, 2.702746, 3.7422], [2.685023, 5.35543, 3.7422], [5.375735, 2.698827, 3.995795], [8.066447, 0.042224, 3.7422], [8.09272, 2.694908, 3.7422], [2.9726, 6.218163, 13.493841], [7.778869, -0.820509, 13.493841], [7.229986, 2.982486, 13.493841], [9.405925, 1.35543, 13.747436], [3.521483, 2.415168, 13.493841], [7.535373, 1.094152, 11.674367], [1.606822, 2.171672, 11.674367], [9.144648, 3.225982, 11.674367], [3.216097, 4.303502, 11.674367], [5.375735, 2.698827, 11.63642], [9.405925, 1.35543, 9.76221], [3.477612, 2.426925, 9.76221], [2.960843, 6.174292, 9.76221], [7.790626, -0.776638, 9.76221], [7.273857, 2.970729, 9.76221], [3.216097, 4.303502, 7.850054], [8.062528, -2.674761, 7.888], [7.535373, 1.094152, 7.850054], [1.606822, 2.171672, 7.850054], [9.144648, 3.225982, 7.850054], [7.778869, -0.820509, 6.030579], [7.229986, 2.982486, 6.030579], [9.405925, 1.35543, 5.776985], [3.521483, 2.415168, 6.030579], [2.9726, 6.218163, 6.030579], [2.719132, 0.008115, 15.78222], [8.032337, 5.389539, 15.78222], [5.371816, -0.018158, 15.78222], [5.375735, 2.698827, 15.528626], [5.379654, 5.415812, 15.78222], [4.044381, 1.359152, 17.601695], [6.722853, -1.343407, 17.601695], [4.028616, 6.741061, 17.601695], [6.707088, 4.038502, 17.601695], [4.032338, -1.331364, 17.639641], [5.375735, 2.698827, 0.010569], [5.362737, 5.373661, 0.010569], [2.676981, 0.025032, 0.010569], [8.074489, 5.372622, 0.010569], [5.388733, 0.023993, 0.010569], [6.707088, 4.038502, 1.922726], [4.032338, -1.331364, 1.884779], [4.044381, 1.359152, 1.922726], [6.722853, -1.343407, 1.922726], [4.028616, 6.741061, 1.922726], [8.032337, 5.389539, 3.7422], [5.371816, -0.018158, 3.7422], [8.062528, -2.674761, 3.995795], [5.379654, 5.415812, 3.7422], [2.719132, 0.008115, 3.7422], [5.659394, 0.844576, 13.493841], [5.092076, 4.553078, 13.493841], [1.856399, 0.295693, 13.493841], [4.032338, -1.331364, 13.747436], [8.895071, 5.101961, 13.493841], [4.84858, 6.46774, 11.674367], [6.98041, 4.858465, 11.674367], [3.77106, 0.539189, 11.674367], [5.90289, -1.070086, 11.674367], [8.062528, -2.674761, 11.63642], [4.032338, -1.331364, 9.76221], [8.8512, 5.113719, 9.76221], [5.647637, 0.800705, 9.76221], [5.103833, 4.596949, 9.76221], [1.90027, 0.283935, 9.76221], [5.90289, -1.070086, 7.850054], [5.375735, 2.698827, 7.888], [4.84858, 6.46774, 7.850054], [6.98041, 4.858465, 7.850054], [3.77106, 0.539189, 7.850054], [5.092076, 4.553078, 6.030579], [1.856399, 0.295693, 6.030579], [4.032338, -1.331364, 5.776985], [8.895071, 5.101961, 6.030579], [5.659394, 0.844576, 6.030579]]}}, {"cell": "Σ5(100) twist boundary with one Cu", "site": "in place of one Rh, 0.0 Å from site 1, with like sites only 2.46 Å apart, 10 neighbours at 2.45–2.74 Å and the next at 3.44", "energy_from_the_grain_eV": -0.206, "k_mesh": [4, 4, 2], "energy_eV": -641732.0416643926, "stress_GPa": [[1.0635, -0.0054, -0.0574], [-0.0054, 1.2052, -0.1332], [-0.0574, -0.1332, 0.2563]], "total_site_moment_bohr_magnetons": 0.0, "start_made_by": "relaxation in the learned potential PET-OMat", "start_angstrom": {"symbols": ["Rh", "Rh", "Rh", "Rh", "Rh", "Rh", "Rh", "Rh", "Rh", "Rh", "Rh", "Rh", "Rh", "Rh", "Rh", "Rh", "Rh", "Rh", "Rh", "Rh", "Rh", "Rh", "Rh", "Rh", "Rh", "Rh", "Rh", "Rh", "Rh", "Rh", "Rh", "Rh", "Rh", "Rh", "Rh", "Rh", "Rh", "Rh", "Rh", "Rh", "Rh", "Rh", "Rh", "Rh", "Rh", "Rh", "Rh", "Rh", "Rh", "Rh", "Rh", "Rh", "Rh", "Rh", "Rh", "Rh", "Rh", "Rh", "Rh", "Rh", "Rh", "Rh", "Rh", "Rh", "Rh", "Rh", "Rh", "Rh", "Rh", "Rh", "Rh", "Rh", "Rh", "Rh", "Cu", "Rh", "Rh", "Rh", "Rh", "Rh", "Rh", "Rh", "Rh", "Rh", "Rh", "Rh", "Rh", "Rh", "Rh", "Rh", "Rh", "Rh", "Rh", "Rh", "Rh", "Rh", "Rh", "Rh", "Rh", "Rh"], "cell": [[8.060381, -2.686794, 0.0], [2.686794, 8.060381, 0.0], [0.0, 0.0, 19.503282]], "positions": [[8.091822, 2.689352, 15.790122], [2.659297, 2.69893, 15.788416], [2.684562, 5.353768, 15.786333], [8.062025, -2.676467, 15.535139], [8.067513, 0.038422, 15.790857], [9.411703, 4.046904, 17.612059], [4.036187, 4.027409, 17.606333], [6.722623, 1.355598, 17.615608], [1.335339, 1.347814, 17.61072], [1.352943, 4.042654, 17.651427], [0.002883, 0.005503, 0.019615], [8.050852, -0.008415, 0.022787], [8.05046, 2.709167, 0.018591], [2.702062, 2.676263, 0.020996], [2.697644, 5.389051, 0.016119], [1.339331, 1.336712, 1.931383], [1.350171, 4.034461, 1.889951], [9.419036, 4.043795, 1.931929], [4.033446, 4.02107, 1.937141], [6.713862, 1.36128, 1.926732], [2.644069, 2.683476, 3.761585], [2.686015, 5.341001, 3.746586], [5.371957, 2.703457, 3.991592], [8.065799, 0.035125, 3.737423], [8.092555, 2.687903, 3.7447], [2.972599, 6.226824, 13.498408], [7.779641, -0.811557, 13.497295], [7.23142, 2.993177, 13.499879], [9.405004, 1.362555, 13.753382], [3.522292, 2.426498, 13.497064], [7.535371, 1.104997, 11.676934], [1.607851, 2.181994, 11.678183], [9.145688, 3.237133, 11.677692], [3.216363, 4.313773, 11.677606], [5.377617, 2.710665, 11.638846], [9.407661, 1.365955, 9.762932], [3.479087, 2.438293, 9.764135], [2.962788, 6.18608, 9.764768], [7.792089, -0.763761, 9.765188], [7.276964, 2.983847, 9.762777], [3.217935, 4.317709, 7.850764], [8.068498, -2.661189, 7.890764], [7.534522, 1.105237, 7.849828], [1.60897, 2.18343, 7.850352], [9.148865, 3.236452, 7.850029], [7.778875, -0.815738, 6.028452], [7.229414, 2.99559, 6.031043], [9.400976, 1.367675, 5.789677], [3.525835, 2.429338, 6.034979], [2.981508, 6.237003, 6.023338], [2.719478, 0.004034, 15.78847], [8.032083, 5.385675, 15.788113], [5.372857, -0.020193, 15.787611], [5.375673, 2.696684, 15.534528], [5.37974, 5.412071, 15.789593], [4.045486, 1.354256, 17.609766], [6.72266, -1.347245, 17.606795], [4.027637, 6.737974, 17.609597], [6.701522, 4.027733, 17.612371], [4.031549, -1.337014, 17.648103], [5.376472, 2.697838, 0.01719], [5.359073, 5.372242, 0.023024], [2.675923, 0.018841, 0.028561], [8.073657, 5.370041, 0.022335], [5.386349, 0.019672, 0.021561], [6.700982, 4.037268, 1.932557], [4.029456, -1.329273, 1.888826], [4.045975, 1.353656, 1.924329], [6.722717, -1.351049, 1.93318], [4.026438, 6.735772, 1.932775], [8.030759, 5.389954, 3.753078], [5.379102, -0.021519, 3.752408], [8.067093, -2.691894, 3.980431], [5.386339, 5.422444, 3.746916], [2.751726, -0.001067, 3.756919], [5.659756, 0.853658, 13.498817], [5.092889, 4.562864, 13.49673], [1.857706, 0.305971, 13.499955], [4.033255, -1.324525, 13.752406], [8.895786, 5.112777, 13.496751], [4.849837, 6.47787, 11.678167], [6.98274, 4.868862, 11.676973], [3.772327, 0.550492, 11.677813], [5.90363, -1.060022, 11.677107], [8.064558, -2.663695, 11.640241], [4.033715, -1.318065, 9.764315], [8.858122, 5.12549, 9.760407], [5.64786, 0.814135, 9.764494], [5.104812, 4.610844, 9.763913], [1.902705, 0.295058, 9.764643], [5.905313, -1.056038, 7.852424], [5.376756, 2.711458, 7.888901], [4.851984, 6.486868, 7.843548], [6.983205, 4.871408, 7.854467], [3.768585, 0.55033, 7.842527], [5.098126, 4.570297, 6.036276], [1.844762, 0.321592, 6.009386], [4.019443, -1.31292, 5.781329], [8.897139, 5.112502, 6.039012], [5.654243, 0.853745, 6.030748]]}, "relaxed_by_dft_angstrom": {"symbols": ["Rh", "Rh", "Rh", "Rh", "Rh", "Rh", "Rh", "Rh", "Rh", "Rh", "Rh", "Rh", "Rh", "Rh", "Rh", "Rh", "Rh", "Rh", "Rh", "Rh", "Rh", "Rh", "Rh", "Rh", "Rh", "Rh", "Rh", "Rh", "Rh", "Rh", "Rh", "Rh", "Rh", "Rh", "Rh", "Rh", "Rh", "Rh", "Rh", "Rh", "Rh", "Rh", "Rh", "Rh", "Rh", "Rh", "Rh", "Rh", "Rh", "Rh", "Rh", "Rh", "Rh", "Rh", "Rh", "Rh", "Rh", "Rh", "Rh", "Rh", "Rh", "Rh", "Rh", "Rh", "Rh", "Rh", "Rh", "Rh", "Rh", "Rh", "Rh", "Rh", "Rh", "Rh", "Cu", "Rh", "Rh", "Rh", "Rh", "Rh", "Rh", "Rh", "Rh", "Rh", "Rh", "Rh", "Rh", "Rh", "Rh", "Rh", "Rh", "Rh", "Rh", "Rh", "Rh", "Rh", "Rh", "Rh", "Rh", "Rh"], "cell": [[8.060381, -2.686794, 0.0], [2.686794, 8.060381, 0.0], [0.0, 0.0, 19.503282]], "positions": [[8.089835, 2.687281, 15.791591], [2.65973, 2.696824, 15.788451], [2.683062, 5.352953, 15.784554], [8.061652, -2.674863, 15.540083], [8.066683, 0.036737, 15.79254], [9.409953, 4.043873, 17.613481], [4.03491, 4.024785, 17.605356], [6.721415, 1.356525, 17.616681], [1.333104, 1.347615, 17.611892], [1.352827, 4.042355, 17.652377], [0.001107, 0.00331, 0.021404], [8.046846, -0.008814, 0.023294], [8.049739, 2.708338, 0.018841], [2.700495, 2.674203, 0.020299], [2.696793, 5.385238, 0.01725], [1.338829, 1.334157, 1.930973], [1.349628, 4.032123, 1.893047], [9.420695, 4.041863, 1.931156], [4.029303, 4.016095, 1.941241], [6.712488, 1.36036, 1.928933], [2.642256, 2.670394, 3.764591], [2.683215, 5.34077, 3.748996], [5.370471, 2.698797, 3.988399], [8.065825, 0.028752, 3.736333], [8.089993, 2.685508, 3.743209], [2.973398, 6.227925, 13.499297], [7.779735, -0.807854, 13.497589], [7.234382, 2.995084, 13.500066], [9.405189, 1.363482, 13.749693], [3.522507, 2.429525, 13.497113], [7.536519, 1.107684, 11.67664], [1.608044, 2.183664, 11.677618], [9.147206, 3.239592, 11.677054], [3.217087, 4.315254, 11.676547], [5.377992, 2.713753, 11.639779], [9.407903, 1.366411, 9.760787], [3.478547, 2.439512, 9.76529], [2.96433, 6.189258, 9.76482], [7.792031, -0.763608, 9.762957], [7.278861, 2.985456, 9.76191], [3.220371, 4.319708, 7.854246], [8.068316, -2.658178, 7.882029], [7.534882, 1.109752, 7.851978], [1.608871, 2.182989, 7.846837], [9.152026, 3.239573, 7.849463], [7.773687, -0.806253, 6.02931], [7.23202, 2.996743, 6.030116], [9.403675, 1.367203, 5.794844], [3.526945, 2.433082, 6.038775], [2.983099, 6.231994, 6.025091], [2.716873, 0.002561, 15.791418], [8.032611, 5.383192, 15.787673], [5.374087, -0.01995, 15.789204], [5.377218, 2.695962, 15.533878], [5.379584, 5.407473, 15.791296], [4.04563, 1.352598, 17.610618], [6.721169, -1.348589, 17.608034], [4.025081, 6.735354, 17.609502], [6.700674, 4.025815, 17.61423], [4.031125, -1.33912, 17.646153], [5.374487, 2.697096, 0.02044], [5.358341, 5.371025, 0.022479], [2.675264, 0.016336, 0.023143], [8.072995, 5.369646, 0.022447], [5.38345, 0.018048, 0.023123], [6.698019, 4.03635, 1.932474], [4.023868, -1.331616, 1.894454], [4.045943, 1.34877, 1.925585], [6.719326, -1.353399, 1.933883], [4.027531, 6.733242, 1.933283], [8.030518, 5.385456, 3.752445], [5.3783, -0.020521, 3.754053], [8.073796, -2.693394, 3.977284], [5.383495, 5.421977, 3.749012], [2.745874, -0.006082, 3.741773], [5.659741, 0.854512, 13.499682], [5.09458, 4.567025, 13.496066], [1.860882, 0.308289, 13.501373], [4.034273, -1.322934, 13.750041], [8.896673, 5.114218, 13.497052], [4.850425, 6.479366, 11.678379], [6.984039, 4.870953, 11.675917], [3.772628, 0.55224, 11.677415], [5.904655, -1.05808, 11.677399], [8.066283, -2.660928, 11.64261], [4.034614, -1.316455, 9.762339], [8.857973, 5.127174, 9.76129], [5.649428, 0.815622, 9.765554], [5.106441, 4.613176, 9.762755], [1.902345, 0.295887, 9.762896], [5.904646, -1.05571, 7.850885], [5.375967, 2.713868, 7.890311], [4.854547, 6.492744, 7.840043], [6.984527, 4.87312, 7.852714], [3.770723, 0.551446, 7.845363], [5.102155, 4.571785, 6.03989], [1.854136, 0.32508, 6.002165], [4.023189, -1.306897, 5.774736], [8.900668, 5.115609, 6.03677], [5.652717, 0.857803, 6.032497]]}}, {"cell": "Σ5(100) twist boundary with one Cu", "site": "in place of one Rh, 0.0 Å from site 2, 12 neighbours at 2.73–2.80 Å and the next at 3.79", "energy_from_the_grain_eV": -0.164, "k_mesh": [4, 4, 2], "energy_eV": -641732.0000962967, "stress_GPa": [[0.9234, 0.0, -0.0], [0.0, 0.9234, -0.0], [-0.0, -0.0, 0.1099]], "total_site_moment_bohr_magnetons": 0.0, "start_made_by": "relaxation in the learned potential PET-OMat", "start_angstrom": {"symbols": ["Rh", "Rh", "Rh", "Rh", "Rh", "Rh", "Rh", "Rh", "Rh", "Rh", "Rh", "Rh", "Rh", "Rh", "Rh", "Rh", "Rh", "Rh", "Rh", "Rh", "Rh", "Rh", "Rh", "Rh", "Rh", "Rh", "Rh", "Rh", "Rh", "Rh", "Rh", "Rh", "Rh", "Rh", "Rh", "Rh", "Rh", "Rh", "Rh", "Rh", "Rh", "Rh", "Rh", "Rh", "Rh", "Rh", "Rh", "Rh", "Rh", "Rh", "Rh", "Rh", "Rh", "Rh", "Rh", "Rh", "Rh", "Rh", "Rh", "Rh", "Rh", "Rh", "Rh", "Rh", "Rh", "Rh", "Rh", "Rh", "Rh", "Rh", "Rh", "Rh", "Rh", "Rh", "Rh", "Rh", "Rh", "Rh", "Rh", "Rh", "Rh", "Rh", "Rh", "Rh", "Rh", "Rh", "Rh", "Rh", "Rh", "Rh", "Rh", "Rh", "Rh", "Rh", "Rh", "Rh", "Rh", "Cu", "Rh", "Rh"], "cell": [[8.060381, -2.686794, 0.0], [2.686794, 8.060381, 0.0], [0.0, 0.0, 19.503282]], "positions": [[8.092834, 2.697739, 15.787693], [2.66007, 2.706852, 15.787693], [2.685102, 5.359501, 15.787693], [8.063245, -2.671292, 15.533239], [8.067802, 0.045091, 15.787693], [9.417496, 4.049257, 17.608403], [4.036621, 4.03484, 17.608403], [6.716284, 1.369752, 17.608403], [1.335408, 1.355335, 17.608403], [1.346261, 4.045693, 17.645922], [0.002864, 0.015502, 0.014849], [8.054331, -0.000751, 0.020558], [8.046994, 2.71121, 0.020558], [2.70591, 2.693381, 0.020558], [2.698572, 5.405342, 0.020558], [1.337432, 1.355841, 1.928503], [1.346261, 4.045693, 1.892064], [9.415473, 4.048751, 1.928503], [4.036114, 4.036864, 1.928503], [6.71679, 1.367728, 1.928503], [2.663391, 2.710661, 3.750325], [2.681293, 5.362822, 3.750325], [5.376452, 2.702296, 3.998197], [8.071611, 0.041769, 3.750325], [8.089513, 2.69393, 3.750325], [2.974378, 6.220094, 13.497567], [7.778525, -0.815503, 13.497567], [7.232241, 2.987016, 13.497567], [9.406642, 1.358899, 13.752629], [3.520662, 2.417576, 13.497567], [7.534632, 1.102349, 11.676364], [1.602811, 2.173682, 11.676364], [9.150093, 3.230909, 11.676364], [3.218273, 4.302242, 11.676364], [5.376452, 2.702296, 11.64104], [9.406642, 1.358899, 9.76967], [3.479344, 2.430874, 9.766024], [2.961079, 6.178775, 9.766024], [7.791824, -0.774184, 9.766024], [7.273559, 2.973717, 9.766024], [3.218583, 4.307216, 7.85791], [8.063245, -2.671292, 7.891868], [7.534322, 1.097376, 7.85791], [1.607784, 2.173372, 7.85791], [9.14512, 3.231219, 7.85791], [7.782374, -0.820272, 6.039977], [7.227472, 2.983167, 6.039977], [9.406642, 1.358899, 5.784843], [3.525431, 2.421425, 6.039977], [2.970528, 6.224863, 6.039977], [2.719759, 0.012065, 15.786898], [8.033144, 5.392527, 15.786898], [5.373014, -0.014599, 15.786898], [5.376452, 2.702296, 15.533239], [5.379891, 5.41919, 15.786898], [4.045066, 1.36286, 17.608081], [6.723808, -1.339906, 17.608081], [4.029095, 6.744499, 17.608081], [6.707837, 4.041732, 17.608081], [4.033055, -1.327895, 17.644895], [5.376452, 2.702296, 0.014849], [5.363007, 5.378635, 0.018012], [2.679204, 0.028947, 0.018012], [8.073701, 5.375644, 0.018012], [5.389897, 0.025956, 0.018012], [6.706856, 4.041294, 1.933891], [4.033055, -1.327895, 1.899713], [4.046047, 1.363298, 1.933891], [6.724246, -1.340886, 1.933891], [4.028656, 6.745479, 1.933891], [8.035052, 5.397014, 3.748452], [5.368527, -0.012691, 3.748452], [8.063245, -2.671292, 3.998197], [5.384378, 5.417282, 3.748452], [2.717851, 0.007577, 3.748452], [5.65956, 0.84876, 13.497481], [5.093345, 4.555831, 13.497481], [1.856401, 0.29861, 13.497481], [4.033055, -1.327895, 13.750814], [8.896504, 5.105981, 13.497481], [4.849583, 6.470371, 11.676599], [6.981964, 4.862219, 11.676599], [3.77094, 0.542373, 11.676599], [5.903321, -1.06578, 11.676599], [8.063245, -2.671292, 11.64104], [4.033055, -1.327895, 9.756692], [8.850236, 5.118109, 9.76402], [5.647433, 0.802493, 9.76402], [5.105472, 4.602098, 9.76402], [1.902668, 0.286483, 9.76402], [5.900065, -1.069173, 7.845822], [5.376452, 2.702296, 7.891868], [4.852839, 6.473764, 7.845822], [6.978571, 4.865475, 7.845822], [3.774333, 0.539116, 7.845822], [5.082591, 4.560877, 6.025846], [1.861447, 0.309364, 6.025846], [4.033055, -1.327895, 5.769519], [8.891458, 5.095228, 6.025846], [5.670313, 0.843714, 6.025846]]}, "relaxed_by_dft_angstrom": {"symbols": ["Rh", "Rh", "Rh", "Rh", "Rh", "Rh", "Rh", "Rh", "Rh", "Rh", "Rh", "Rh", "Rh", "Rh", "Rh", "Rh", "Rh", "Rh", "Rh", "Rh", "Rh", "Rh", "Rh", "Rh", "Rh", "Rh", "Rh", "Rh", "Rh", "Rh", "Rh", "Rh", "Rh", "Rh", "Rh", "Rh", "Rh", "Rh", "Rh", "Rh", "Rh", "Rh", "Rh", "Rh", "Rh", "Rh", "Rh", "Rh", "Rh", "Rh", "Rh", "Rh", "Rh", "Rh", "Rh", "Rh", "Rh", "Rh", "Rh", "Rh", "Rh", "Rh", "Rh", "Rh", "Rh", "Rh", "Rh", "Rh", "Rh", "Rh", "Rh", "Rh", "Rh", "Rh", "Rh", "Rh", "Rh", "Rh", "Rh", "Rh", "Rh", "Rh", "Rh", "Rh", "Rh", "Rh", "Rh", "Rh", "Rh", "Rh", "Rh", "Rh", "Rh", "Rh", "Rh", "Rh", "Rh", "Cu", "Rh", "Rh"], "cell": [[8.060381, -2.686794, 0.0], [2.686794, 8.060381, 0.0], [0.0, 0.0, 19.503282]], "positions": [[8.091689, 2.69829, 15.788517], [2.661215, 2.706302, 15.788517], [2.685652, 5.360646, 15.788517], [8.063245, -2.671292, 15.53666], [8.067251, 0.043945, 15.788517], [9.416724, 4.049434, 17.60753], [4.036797, 4.035611, 17.60753], [6.716107, 1.36898, 17.60753], [1.33618, 1.355157, 17.60753], [1.346261, 4.045693, 17.644843], [0.002864, 0.015502, 0.016698], [8.054175, 0.00137, 0.021257], [8.049114, 2.711366, 0.021257], [2.70379, 2.693225, 0.021257], [2.698729, 5.403221, 0.021257], [1.337985, 1.355062, 1.93016], [1.346261, 4.045693, 1.89626], [9.414919, 4.049529, 1.93016], [4.036892, 4.037416, 1.93016], [6.716012, 1.367175, 1.93016], [2.666556, 2.710332, 3.749918], [2.681622, 5.365988, 3.749918], [5.376452, 2.702296, 3.991999], [8.071282, 0.038604, 3.749918], [8.086348, 2.694259, 3.749918], [2.973299, 6.218553, 13.497864], [7.779605, -0.813961, 13.497864], [7.233782, 2.985936, 13.497864], [9.406642, 1.358899, 13.749588], [3.519122, 2.418655, 13.497864], [7.535733, 1.102532, 11.675469], [1.602628, 2.174784, 11.675469], [9.150276, 3.229808, 11.675469], [3.21717, 4.302059, 11.675469], [5.376452, 2.702296, 11.641362], [9.406642, 1.358899, 9.769331], [3.480699, 2.432333, 9.764033], [2.959621, 6.180131, 9.764033], [7.793282, -0.775539, 9.764033], [7.272204, 2.972259, 9.764033], [3.221486, 4.305283, 7.856623], [8.063245, -2.671292, 7.887917], [7.531418, 1.099308, 7.856623], [1.605852, 2.170468, 7.856623], [9.147052, 3.234123, 7.856623], [7.776956, -0.817399, 6.039527], [7.230345, 2.988585, 6.039527], [9.406642, 1.358899, 5.795025], [3.522559, 2.416006, 6.039527], [2.975948, 6.22199, 6.039527], [2.718977, 0.012612, 15.786816], [8.033927, 5.391979, 15.786816], [5.373562, -0.013816, 15.786816], [5.376452, 2.702296, 15.53666], [5.379342, 5.418408, 15.786816], [4.045727, 1.363108, 17.608537], [6.724058, -1.340567, 17.608537], [4.028846, 6.745158, 17.608537], [6.707177, 4.041483, 17.608537], [4.033055, -1.327895, 17.644208], [5.376452, 2.702296, 0.016698], [5.36197, 5.378431, 0.016808], [2.679, 0.029984, 0.016808], [8.073904, 5.374608, 0.016808], [5.390934, 0.02616, 0.016808], [6.705634, 4.043849, 1.932427], [4.033055, -1.327895, 1.896291], [4.04727, 1.360742, 1.932427], [6.721692, -1.34211, 1.932427], [4.031212, 6.746702, 1.932427], [8.033849, 5.394638, 3.753838], [5.370903, -0.013895, 3.753838], [8.063245, -2.671292, 3.991999], [5.382001, 5.418487, 3.753838], [2.719055, 0.009953, 3.753838], [5.659163, 0.848943, 13.496995], [5.093741, 4.555648, 13.496995], [1.856217, 0.298214, 13.496995], [4.033055, -1.327895, 13.745729], [8.896687, 5.106378, 13.496995], [4.848201, 6.469414, 11.675801], [6.982921, 4.860838, 11.675801], [3.769983, 0.543754, 11.675801], [5.904703, -1.064823, 11.675801], [8.063245, -2.671292, 11.641362], [4.033055, -1.327895, 9.762508], [8.850242, 5.11815, 9.763889], [5.647391, 0.802498, 9.763889], [5.105513, 4.602093, 9.763889], [1.902662, 0.286441, 9.763889], [5.897666, -1.073761, 7.846127], [5.376452, 2.702296, 7.887917], [4.855238, 6.478352, 7.846127], [6.973983, 4.867876, 7.846127], [3.778921, 0.536716, 7.846127], [5.084047, 4.564225, 6.024974], [1.864794, 0.307907, 6.024974], [4.033055, -1.327895, 5.777357], [8.88811, 5.096685, 6.024974], [5.668857, 0.840366, 6.024974]]}}, {"cell": "Σ5(100) twist boundary with one Cu", "site": "in place of one Rh, 0.0 Å from site 3, with like sites only 2.67 Å apart, 12 neighbours at 2.63–2.81 Å and the next at 3.75", "energy_from_the_grain_eV": -0.032, "k_mesh": [4, 4, 2], "energy_eV": -641731.8683557593, "stress_GPa": [[1.1227, -0.0086, -0.1044], [-0.0086, 1.1281, 0.0573], [-0.1044, 0.0573, 0.1547]], "total_site_moment_bohr_magnetons": 0.0, "start_made_by": "relaxation in the learned potential PET-OMat", "start_angstrom": {"symbols": ["Rh", "Rh", "Rh", "Rh", "Rh", "Rh", "Rh", "Rh", "Rh", "Rh", "Rh", "Rh", "Rh", "Rh", "Rh", "Rh", "Rh", "Cu", "Rh", "Rh", "Rh", "Rh", "Rh", "Rh", "Rh", "Rh", "Rh", "Rh", "Rh", "Rh", "Rh", "Rh", "Rh", "Rh", "Rh", "Rh", "Rh", "Rh", "Rh", "Rh", "Rh", "Rh", "Rh", "Rh", "Rh", "Rh", "Rh", "Rh", "Rh", "Rh", "Rh", "Rh", "Rh", "Rh", "Rh", "Rh", "Rh", "Rh", "Rh", "Rh", "Rh", "Rh", "Rh", "Rh", "Rh", "Rh", "Rh", "Rh", "Rh", "Rh", "Rh", "Rh", "Rh", "Rh", "Rh", "Rh", "Rh", "Rh", "Rh", "Rh", "Rh", "Rh", "Rh", "Rh", "Rh", "Rh", "Rh", "Rh", "Rh", "Rh", "Rh", "Rh", "Rh", "Rh", "Rh", "Rh", "Rh", "Rh", "Rh", "Rh"], "cell": [[8.060381, -2.686794, 0.0], [2.686794, 8.060381, 0.0], [0.0, 0.0, 19.503282]], "positions": [[8.090771, 2.705513, 15.788624], [2.653851, 2.709912, 15.792153], [2.681299, 5.363967, 15.79117], [8.063173, -2.669883, 15.537022], [8.064997, 0.051344, 15.785013], [9.416042, 4.056794, 17.617003], [4.033467, 4.043863, 17.613168], [6.714756, 1.377343, 17.610701], [1.331375, 1.361183, 17.612299], [1.342806, 4.053366, 17.647499], [0.00465, 0.025922, 0.012743], [8.047948, 0.010777, 0.018485], [8.047082, 2.723304, 0.014488], [2.695727, 2.695537, 0.017009], [2.698135, 5.406885, 0.014243], [1.325377, 1.359791, 1.930581], [1.34714, 4.057235, 1.887946], [9.42648, 4.075206, 1.894913], [4.028053, 4.052447, 1.930063], [6.724488, 1.387102, 1.933722], [2.657134, 2.720617, 3.747669], [2.672244, 5.382121, 3.728336], [5.374331, 2.713389, 4.002164], [8.067237, 0.056989, 3.750544], [8.108517, 2.731829, 3.735391], [2.974252, 6.213813, 13.498781], [7.781205, -0.825037, 13.499635], [7.229301, 2.978663, 13.49866], [9.405503, 1.353798, 13.754558], [3.521128, 2.410181, 13.501846], [7.536569, 1.089543, 11.679839], [1.608701, 2.166073, 11.679298], [9.146466, 3.22127, 11.679993], [3.217815, 4.298085, 11.680174], [5.376322, 2.692757, 11.641915], [9.408596, 1.349981, 9.767259], [3.480219, 2.42081, 9.766658], [2.963286, 6.169017, 9.766628], [7.79238, -0.782688, 9.766112], [7.276027, 2.965228, 9.767126], [3.219912, 4.298285, 7.853892], [8.065864, -2.682553, 7.889434], [7.537864, 1.089526, 7.855764], [1.610413, 2.165763, 7.856525], [9.148961, 3.219363, 7.853489], [7.783487, -0.82226, 6.035985], [7.235306, 2.975376, 6.030957], [9.405277, 1.353871, 5.781022], [3.521526, 2.410063, 6.032497], [2.973338, 6.208865, 6.02816], [2.723504, 0.01787, 15.790658], [8.033744, 5.401288, 15.789669], [5.374479, -0.001963, 15.794764], [5.36638, 2.710672, 15.540101], [5.377231, 5.426317, 15.784169], [4.043385, 1.371728, 17.609643], [6.722563, -1.333338, 17.609407], [4.027424, 6.751128, 17.607316], [6.70449, 4.04862, 17.607235], [4.031713, -1.322186, 17.648469], [5.3741, 2.71554, 0.018186], [5.359794, 5.387831, 0.018702], [2.676254, 0.033112, 0.018897], [8.067434, 5.385665, 0.008263], [5.391456, 0.036943, 0.018128], [6.711614, 4.043842, 1.930886], [4.039533, -1.327052, 1.89352], [4.04567, 1.373724, 1.929417], [6.716049, -1.336775, 1.929461], [4.021662, 6.758601, 1.932332], [8.043743, 5.392715, 3.738888], [5.374455, -0.003909, 3.742735], [8.064129, -2.667537, 4.004673], [5.374896, 5.428679, 3.750379], [2.721306, 0.018734, 3.747568], [5.660188, 0.839679, 13.499484], [5.09412, 4.548881, 13.499094], [1.85735, 0.289881, 13.49822], [4.03206, -1.333197, 13.753446], [8.895133, 5.098279, 13.501037], [4.849571, 6.462913, 11.677965], [6.981929, 4.853221, 11.678952], [3.772842, 0.533814, 11.679535], [5.904089, -1.075314, 11.679562], [8.063146, -2.679851, 11.641324], [4.03466, -1.337619, 9.764455], [8.853327, 5.108692, 9.766275], [5.649162, 0.79445, 9.76609], [5.106075, 4.590953, 9.766149], [1.902657, 0.27857, 9.766065], [5.905799, -1.077354, 7.852189], [5.377464, 2.69145, 7.891162], [4.851784, 6.460175, 7.852094], [6.984337, 4.849006, 7.851923], [3.77326, 0.53002, 7.849197], [5.096071, 4.54614, 6.033561], [1.858072, 0.290353, 6.035456], [4.041011, -1.340484, 5.770541], [8.900673, 5.091462, 6.028433], [5.663391, 0.839361, 6.034024]]}, "relaxed_by_dft_angstrom": {"symbols": ["Rh", "Rh", "Rh", "Rh", "Rh", "Rh", "Rh", "Rh", "Rh", "Rh", "Rh", "Rh", "Rh", "Rh", "Rh", "Rh", "Rh", "Cu", "Rh", "Rh", "Rh", "Rh", "Rh", "Rh", "Rh", "Rh", "Rh", "Rh", "Rh", "Rh", "Rh", "Rh", "Rh", "Rh", "Rh", "Rh", "Rh", "Rh", "Rh", "Rh", "Rh", "Rh", "Rh", "Rh", "Rh", "Rh", "Rh", "Rh", "Rh", "Rh", "Rh", "Rh", "Rh", "Rh", "Rh", "Rh", "Rh", "Rh", "Rh", "Rh", "Rh", "Rh", "Rh", "Rh", "Rh", "Rh", "Rh", "Rh", "Rh", "Rh", "Rh", "Rh", "Rh", "Rh", "Rh", "Rh", "Rh", "Rh", "Rh", "Rh", "Rh", "Rh", "Rh", "Rh", "Rh", "Rh", "Rh", "Rh", "Rh", "Rh", "Rh", "Rh", "Rh", "Rh", "Rh", "Rh", "Rh", "Rh", "Rh", "Rh"], "cell": [[8.060381, -2.686794, 0.0], [2.686794, 8.060381, 0.0], [0.0, 0.0, 19.503282]], "positions": [[8.086756, 2.71089, 15.789289], [2.654763, 2.714606, 15.794317], [2.6819, 5.367358, 15.79325], [8.065701, -2.666263, 15.543295], [8.063583, 0.055999, 15.782083], [9.413661, 4.059591, 17.617114], [4.03471, 4.047446, 17.613173], [6.713951, 1.377962, 17.611588], [1.330257, 1.367863, 17.61281], [1.342812, 4.057881, 17.645987], [-0.001425, 0.026577, 0.016598], [8.045593, 0.012529, 0.016847], [8.049294, 2.727064, 0.017882], [2.691806, 2.699059, 0.017529], [2.691795, 5.411547, 0.018773], [1.322432, 1.360037, 1.930425], [1.344373, 4.06301, 1.893126], [9.422405, 4.078504, 1.900224], [4.024799, 4.05325, 1.927581], [6.721919, 1.390452, 1.930363], [2.655207, 2.720879, 3.747233], [2.666997, 5.382733, 3.724845], [5.372543, 2.710241, 3.998289], [8.062639, 0.060342, 3.754535], [8.100474, 2.738211, 3.733418], [2.975834, 6.208618, 13.498945], [7.782618, -0.827284, 13.4992], [7.232426, 2.973377, 13.497027], [9.406625, 1.350489, 13.750501], [3.521026, 2.404688, 13.504232], [7.537643, 1.086728, 11.679348], [1.609994, 2.163027, 11.67861], [9.148024, 3.218375, 11.679805], [3.220139, 4.294696, 11.680621], [5.37772, 2.688645, 11.642392], [9.410616, 1.346254, 9.768119], [3.481683, 2.418247, 9.765529], [2.965361, 6.165757, 9.766404], [7.793953, -0.787475, 9.766212], [7.276867, 2.96245, 9.76633], [3.22156, 4.296615, 7.853009], [8.06704, -2.68655, 7.886706], [7.538917, 1.086249, 7.856841], [1.611192, 2.163685, 7.856602], [9.151867, 3.214622, 7.853338], [7.786923, -0.822706, 6.036719], [7.240589, 2.971684, 6.032326], [9.409863, 1.353576, 5.785998], [3.522137, 2.408098, 6.03018], [2.982907, 6.207302, 6.025574], [2.721902, 0.024358, 15.792292], [8.033379, 5.408018, 15.790696], [5.373842, 0.002582, 15.798227], [5.364943, 2.712751, 15.544685], [5.375691, 5.429013, 15.783392], [4.041958, 1.375256, 17.611303], [6.721996, -1.331235, 17.606592], [4.02527, 6.755569, 17.607138], [6.703207, 4.051613, 17.60736], [4.026042, -1.318925, 17.649374], [5.373042, 2.719687, 0.016822], [5.356043, 5.391741, 0.019018], [2.674541, 0.036541, 0.020167], [8.067885, 5.385603, 0.011185], [5.392178, 0.038795, 0.017684], [6.711684, 4.04853, 1.932469], [4.037346, -1.322853, 1.892216], [4.043018, 1.375828, 1.929033], [6.715278, -1.336104, 1.928102], [4.016146, 6.763002, 1.935954], [8.044314, 5.399139, 3.73526], [5.373215, -0.001612, 3.740717], [8.060853, -2.664875, 3.997063], [5.372098, 5.429264, 3.752709], [2.718643, 0.018302, 3.748917], [5.660621, 0.835326, 13.49974], [5.09659, 4.54682, 13.499442], [1.859577, 0.284242, 13.49612], [4.033017, -1.333177, 13.746942], [8.896059, 5.095263, 13.50282], [4.851258, 6.459523, 11.677511], [6.982426, 4.849655, 11.679116], [3.774724, 0.530783, 11.678684], [5.905684, -1.079191, 11.678882], [8.064786, -2.682551, 11.641985], [4.036519, -1.342875, 9.76344], [8.855499, 5.105413, 9.764867], [5.650092, 0.790148, 9.764727], [5.107841, 4.586711, 9.765294], [1.904799, 0.275968, 9.764372], [5.907702, -1.080483, 7.850407], [5.378838, 2.688121, 7.889223], [4.855026, 6.457597, 7.85169], [6.98692, 4.843667, 7.849728], [3.775244, 0.527195, 7.848267], [5.098358, 4.543993, 6.033603], [1.860802, 0.291125, 6.036324], [4.04485, -1.341633, 5.774777], [8.900541, 5.089406, 6.026993], [5.667221, 0.836102, 6.034379]]}}], "run_times": ["r²SCAN equation of state in the DFT code (1 atoms): 7 s on 16 vCPUs (AMD EPYC).", "vibrations with the learned potential PET-OMat (108 atoms): 112 s on 16 vCPUs (AMD EPYC).", "search for sites, and vibrations, with the learned potential PET-OMat, 4 runs (88 to 108 atoms): 83 to 164 s each on 16 vCPUs (AMD EPYC, Intel Xeon).", "r²SCAN relaxation, 15 runs (88 to 108 atoms): 40 to 1,800 s each on 16 vCPUs (AMD EPYC, Intel Xeon).", "search for the boundary's structure with the learned potential PET-OMat, 3 runs (88 to 100 atoms): 59 to 96 s each on 16 vCPUs (AMD EPYC)."]}